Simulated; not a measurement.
{"material": "Ta in Co at 700 K", "family": "solutes at the grain boundaries of liners, plugs and other chip metals", "design": {"metal": "Co", "solute": "Ta", "kelvin": 700}, "subject": "A solute's segregation to high-angle grain boundaries of a metal", "method": "The DFT code: r²SCAN with PAW at 420 eV and Gaussian smearing of 0.2 eV, extrapolated to none, with spin where the host is Co, and a starting spin on solutes that may keep one. One solute lies in a crystal of 96 to 128 atoms, or at one of three high-angle boundaries in a periodic bicrystal of 80 to 112. The learned potential PET-OMat (or PET-MAD, for Ti, and for O and F in Co, Mo and W) picks up to four sites at each, and DFT relaxes them. The boundaries' widths, the harmonic vibrations and the thermal expansion come from such a potential. White and Coghlan's isotherm combines the sites. Each energy is corrected, from DFT's stress, for the strain that the cell would release if the grain could swell or the boundary widen. The boundary's stiffness is the potential's.", "check_against_measurements": {"summary": "No usable free energy of one solute was found measured in any of these metals, so the checks are on others. On fourteen pairs in Cu, Ni, Al, Pt and Nb, the change between two solutes was 0.28 eV off, against 0.46 for predicting no change, and on ten in Fe it was 0.55 against 0.35, mostly since P and S were 1.1 and 0.7 eV too strong, with nearly every large change in the right direction. The measured values were about 0.6 of ours, so the error grows with the strength. Four pairs in hcp metals were checked, which is too few for a verdict. Ca and Y in Mg (−0.37 and −0.25 eV) were near the −0.32 and −0.27 that we derived from single boundaries' profiles (Mouhib 2024, whose own value from the peak is about −0.16, and Robson 2016). Co and Cr in Zr were too strong by 1.2 and 0.5 eV, against tracer diffusion's −0.07 and 0 (Corvalán Moya 2007), and the cause is unchecked. In an as-grown Ru film, which needn't be at equilibrium, one impurity that segregates in our calculation wasn't enriched at the boundaries (Wang and co-workers). Nothing checks the deepest site or the added volume, and the clean boundaries' energies, which the reports print, failed a check against hot metals, by threefold in W and Mo.", "properties": {"free energy of segregation to the boundaries": {"bar": "unchecked", "least_change_taken_as_resolved": "0.7 eV"}}, "failed": {"a clean boundary's energy": "an error in a change of 0.60 in the logarithm, against a bar of 0.30 and 0.50 for predicting no change"}}, "limits": "Three ordered boundaries stand for a polycrystal's. The sites fill independently, so solutes neither attract nor repel one another, beyond their own images 5 to 10 Å away. Whether the solute would dissolve or precipitate isn't tested. A site is set aside if the boundary rebuilds around it and stays so without the solute. In the small cell one grain can slide about 1 Å towards a solute. Such sites are kept, and their number is rough. A solute with no preference comes out near −0.05 eV, since the sites that are counted can make several monolayers. The boundaries in Ti, hcp Co and Au include twins or other boundaries of low energy, since some that are more general rebuild in the potential. r²SCAN in the DFT code gives hcp Co a fault of −75 mJ/m², against a measured 27 (Korner 1983), and magnetises Pd, which is held nonmagnetic here. The causes are unchecked. A solute with spin starts from one state in each cell, and no lower one is sought. In test cells of non-magnetic metals, of which only Cu's had a grain boundary, other starts lowered none by more than 0.13 eV, except Co in Au (0.7 eV). At the twist boundaries of Ti and hcp Co, the k-mesh lacks some of the cell's symmetry along its long axis, which the DFT code may warn of. The effect wasn't measured.", "values": [{"property": "volume that one dissolved atom adds", "value": 6.799, "unit": "Å³"}, {"property": "free energy of segregation to the boundaries", "value": -0.589, "unit": "eV"}, {"property": "segregation energy at the deepest site that was calculated", "value": -1.138, "unit": "eV"}], "free_energy_of_segregation_eV_by_kelvin": {"400": -0.619, "500": -0.609, "600": -0.599, "700": -0.589, "800": -0.58, "900": -0.571}, "report": "Co is fcc here, with a = 3.514 Å and a bulk modulus of 210 GPa, and is ferromagnetic, with 1.95 µB an atom.\nIn the grain, Ta (in place of one Co, 12 neighbours at 2.57 Å and the next at 3.49, -0.3 µB) changes the volume by +6.80 Å³, or +63% of one Co atom's. The learned potential PET-OMat relaxed that cell, and r²SCAN's forces on it were too small to ask for a further step.\nThe energy to move one Ta from the grain to each site, without vibrations, so that a negative one attracts it. The learned potential PET-OMat picked and first relaxed these sites, and r²SCAN in the DFT code relaxed them further wherever its forces asked for that. A site's number names a place in that clean boundary, and is the same for every solute in this metal. Its count can take in other sites that are nearly alike.\n  Σ5(210) tilt, clean 1.48 J/m² at 0 K:\n    -0.68 eV, counted as 14.5 sites/nm² (in place of one Co, 0.4 Å from site 2, 15 neighbours at 2.50–3.17 Å and the next at 3.41, -0.4 µB)\n    -0.62 eV, counted as 7.2 sites/nm² (in place of one Co, 0.0 Å from site 3, 12 neighbours at 2.64–2.68 Å and the next at 3.42, -0.5 µB)\n    -0.02 eV, counted as 14.5 sites/nm² (in place of one Co, 0.1 Å from site 4, 12 neighbours at 2.49–2.64 Å and the next at 3.28, -0.4 µB)\n  Σ5(310) tilt, clean 1.42 J/m² at 0 K:\n    -1.14 eV, counted as 5.1 sites/nm² (in place of one Co, 0.0 Å from site 2, 14 neighbours at 2.55–2.80 Å and the next at 3.47, -0.4 µB)\n  Σ5(100) twist, clean 1.22 J/m² at 0 K:\n    -0.60 eV, counted as 6.5 sites/nm² (in place of one Co, with the grains slid, 12 neighbours at 2.62–2.69 Å and the next at 3.35, -0.4 µB)\n    -0.02 eV, counted as 19.4 sites/nm² (in place of one Co, 0.1 Å from site 6, with like sites only 2.45 Å apart, 12 neighbours at 2.47–2.63 Å and the next at 3.42, -0.4 µB)\nTo the three boundaries together, at 700 K and a quarter of a monolayer, the free energy of segregation is -0.59 eV. It would be -0.63 without the vibrations and thermal expansion, which are the learned potential's, on the structures that it relaxed.", "cells": [{"cell": "clean grain", "dft_version": "0.2.0", "k_mesh": [6, 6, 6], "energy_eV": -554207.6411889852, "stress_GPa": [[0.1289, 0.0, -0.0], [0.0, 0.1289, 0.0], [-0.0, 0.0, 0.1289]], "total_site_moment_bohr_magnetons": 210.28, "start_made_by": "the ideal lattice", "start_angstrom": {"symbols": ["Co", "Co", "Co", "Co", "Co", "Co", "Co", "Co", "Co", "Co", "Co", "Co", "Co", "Co", "Co", "Co", "Co", "Co", "Co", "Co", "Co", "Co", "Co", "Co", "Co", "Co", "Co", "Co", "Co", "Co", "Co", "Co", "Co", "Co", "Co", "Co", "Co", "Co", "Co", "Co", "Co", "Co", "Co", "Co", "Co", "Co", "Co", "Co", "Co", "Co", "Co", "Co", "Co", "Co", "Co", "Co", "Co", "Co", "Co", "Co", "Co", "Co", "Co", "Co", "Co", "Co", "Co", "Co", "Co", "Co", "Co", "Co", "Co", "Co", "Co", "Co", "Co", "Co", "Co", "Co", "Co", "Co", "Co", "Co", "Co", "Co", "Co", "Co", "Co", "Co", "Co", "Co", "Co", "Co", "Co", "Co", "Co", "Co", "Co", "Co", "Co", "Co", "Co", "Co", "Co", "Co", "Co", "Co"], "cell": [[10.5414, 0.0, 0.0], [0.0, 10.5414, 0.0], [0.0, 0.0, 10.5414]], "positions": [[0.0, 0.0, 0.0], [0.0, 1.7569, 1.7569], [1.7569, 0.0, 1.7569], [1.7569, 1.7569, 0.0], [0.0, 0.0, 3.5138], [0.0, 1.7569, 5.2707], [1.7569, 0.0, 5.2707], [1.7569, 1.7569, 3.5138], [0.0, 0.0, 7.0276], [0.0, 1.7569, 8.7845], [1.7569, 0.0, 8.7845], [1.7569, 1.7569, 7.0276], [0.0, 3.5138, 0.0], [0.0, 5.2707, 1.7569], [1.7569, 3.5138, 1.7569], [1.7569, 5.2707, 0.0], [0.0, 3.5138, 3.5138], [0.0, 5.2707, 5.2707], [1.7569, 3.5138, 5.2707], [1.7569, 5.2707, 3.5138], [0.0, 3.5138, 7.0276], [0.0, 5.2707, 8.7845], [1.7569, 3.5138, 8.7845], [1.7569, 5.2707, 7.0276], [0.0, 7.0276, 0.0], [0.0, 8.7845, 1.7569], [1.7569, 7.0276, 1.7569], [1.7569, 8.7845, 0.0], [0.0, 7.0276, 3.5138], [0.0, 8.7845, 5.2707], [1.7569, 7.0276, 5.2707], [1.7569, 8.7845, 3.5138], [0.0, 7.0276, 7.0276], [0.0, 8.7845, 8.7845], [1.7569, 7.0276, 8.7845], [1.7569, 8.7845, 7.0276], [3.5138, 0.0, 0.0], [3.5138, 1.7569, 1.7569], [5.2707, 0.0, 1.7569], [5.2707, 1.7569, 0.0], [3.5138, 0.0, 3.5138], [3.5138, 1.7569, 5.2707], [5.2707, 0.0, 5.2707], [5.2707, 1.7569, 3.5138], [3.5138, 0.0, 7.0276], [3.5138, 1.7569, 8.7845], [5.2707, 0.0, 8.7845], [5.2707, 1.7569, 7.0276], [3.5138, 3.5138, 0.0], [3.5138, 5.2707, 1.7569], [5.2707, 3.5138, 1.7569], [5.2707, 5.2707, 0.0], [3.5138, 3.5138, 3.5138], [3.5138, 5.2707, 5.2707], [5.2707, 3.5138, 5.2707], [5.2707, 5.2707, 3.5138], [3.5138, 3.5138, 7.0276], [3.5138, 5.2707, 8.7845], [5.2707, 3.5138, 8.7845], [5.2707, 5.2707, 7.0276], [3.5138, 7.0276, 0.0], [3.5138, 8.7845, 1.7569], [5.2707, 7.0276, 1.7569], [5.2707, 8.7845, 0.0], [3.5138, 7.0276, 3.5138], [3.5138, 8.7845, 5.2707], [5.2707, 7.0276, 5.2707], [5.2707, 8.7845, 3.5138], [3.5138, 7.0276, 7.0276], [3.5138, 8.7845, 8.7845], [5.2707, 7.0276, 8.7845], [5.2707, 8.7845, 7.0276], [7.0276, 0.0, 0.0], [7.0276, 1.7569, 1.7569], [8.7845, 0.0, 1.7569], [8.7845, 1.7569, 0.0], [7.0276, 0.0, 3.5138], [7.0276, 1.7569, 5.2707], [8.7845, 0.0, 5.2707], [8.7845, 1.7569, 3.5138], [7.0276, 0.0, 7.0276], [7.0276, 1.7569, 8.7845], [8.7845, 0.0, 8.7845], [8.7845, 1.7569, 7.0276], [7.0276, 3.5138, 0.0], [7.0276, 5.2707, 1.7569], [8.7845, 3.5138, 1.7569], [8.7845, 5.2707, 0.0], [7.0276, 3.5138, 3.5138], [7.0276, 5.2707, 5.2707], [8.7845, 3.5138, 5.2707], [8.7845, 5.2707, 3.5138], [7.0276, 3.5138, 7.0276], [7.0276, 5.2707, 8.7845], [8.7845, 3.5138, 8.7845], [8.7845, 5.2707, 7.0276], [7.0276, 7.0276, 0.0], [7.0276, 8.7845, 1.7569], [8.7845, 7.0276, 1.7569], [8.7845, 8.7845, 0.0], [7.0276, 7.0276, 3.5138], [7.0276, 8.7845, 5.2707], [8.7845, 7.0276, 5.2707], [8.7845, 8.7845, 3.5138], [7.0276, 7.0276, 7.0276], [7.0276, 8.7845, 8.7845], [8.7845, 7.0276, 8.7845], [8.7845, 8.7845, 7.0276]]}, "relaxed_by_dft_angstrom": {"symbols": ["Co", "Co", "Co", "Co", "Co", "Co", "Co", "Co", "Co", "Co", "Co", "Co", "Co", "Co", "Co", "Co", "Co", "Co", "Co", "Co", "Co", "Co", "Co", "Co", "Co", "Co", "Co", "Co", "Co", "Co", "Co", "Co", "Co", "Co", "Co", "Co", "Co", "Co", "Co", "Co", "Co", "Co", "Co", "Co", "Co", "Co", "Co", "Co", "Co", "Co", "Co", "Co", "Co", "Co", "Co", "Co", "Co", "Co", "Co", "Co", "Co", "Co", "Co", "Co", "Co", "Co", "Co", "Co", "Co", "Co", "Co", "Co", "Co", "Co", "Co", "Co", "Co", "Co", "Co", "Co", "Co", "Co", "Co", "Co", "Co", "Co", "Co", "Co", "Co", "Co", "Co", "Co", "Co", "Co", "Co", "Co", "Co", "Co", "Co", "Co", "Co", "Co", "Co", "Co", "Co", "Co", "Co", "Co"], "cell": [[10.5414, 0.0, 0.0], [0.0, 10.5414, 0.0], [0.0, 0.0, 10.5414]], "positions": [[0.0, 0.0, 0.0], [0.0, 1.7569, 1.7569], [1.7569, 0.0, 1.7569], [1.7569, 1.7569, 0.0], [0.0, 0.0, 3.5138], [0.0, 1.7569, 5.2707], [1.7569, 0.0, 5.2707], [1.7569, 1.7569, 3.5138], [0.0, 0.0, 7.0276], [0.0, 1.7569, 8.7845], [1.7569, 0.0, 8.7845], [1.7569, 1.7569, 7.0276], [0.0, 3.5138, 0.0], [0.0, 5.2707, 1.7569], [1.7569, 3.5138, 1.7569], [1.7569, 5.2707, 0.0], [0.0, 3.5138, 3.5138], [0.0, 5.2707, 5.2707], [1.7569, 3.5138, 5.2707], [1.7569, 5.2707, 3.5138], [0.0, 3.5138, 7.0276], [0.0, 5.2707, 8.7845], [1.7569, 3.5138, 8.7845], [1.7569, 5.2707, 7.0276], [0.0, 7.0276, 0.0], [0.0, 8.7845, 1.7569], [1.7569, 7.0276, 1.7569], [1.7569, 8.7845, 0.0], [0.0, 7.0276, 3.5138], [0.0, 8.7845, 5.2707], [1.7569, 7.0276, 5.2707], [1.7569, 8.7845, 3.5138], [0.0, 7.0276, 7.0276], [0.0, 8.7845, 8.7845], [1.7569, 7.0276, 8.7845], [1.7569, 8.7845, 7.0276], [3.5138, 0.0, 0.0], [3.5138, 1.7569, 1.7569], [5.2707, 0.0, 1.7569], [5.2707, 1.7569, 0.0], [3.5138, 0.0, 3.5138], [3.5138, 1.7569, 5.2707], [5.2707, 0.0, 5.2707], [5.2707, 1.7569, 3.5138], [3.5138, 0.0, 7.0276], [3.5138, 1.7569, 8.7845], [5.2707, 0.0, 8.7845], [5.2707, 1.7569, 7.0276], [3.5138, 3.5138, 0.0], [3.5138, 5.2707, 1.7569], [5.2707, 3.5138, 1.7569], [5.2707, 5.2707, 0.0], [3.5138, 3.5138, 3.5138], [3.5138, 5.2707, 5.2707], [5.2707, 3.5138, 5.2707], [5.2707, 5.2707, 3.5138], [3.5138, 3.5138, 7.0276], [3.5138, 5.2707, 8.7845], [5.2707, 3.5138, 8.7845], [5.2707, 5.2707, 7.0276], [3.5138, 7.0276, 0.0], [3.5138, 8.7845, 1.7569], [5.2707, 7.0276, 1.7569], [5.2707, 8.7845, 0.0], [3.5138, 7.0276, 3.5138], [3.5138, 8.7845, 5.2707], [5.2707, 7.0276, 5.2707], [5.2707, 8.7845, 3.5138], [3.5138, 7.0276, 7.0276], [3.5138, 8.7845, 8.7845], [5.2707, 7.0276, 8.7845], [5.2707, 8.7845, 7.0276], [7.0276, 0.0, 0.0], [7.0276, 1.7569, 1.7569], [8.7845, 0.0, 1.7569], [8.7845, 1.7569, 0.0], [7.0276, 0.0, 3.5138], [7.0276, 1.7569, 5.2707], [8.7845, 0.0, 5.2707], [8.7845, 1.7569, 3.5138], [7.0276, 0.0, 7.0276], [7.0276, 1.7569, 8.7845], [8.7845, 0.0, 8.7845], [8.7845, 1.7569, 7.0276], [7.0276, 3.5138, 0.0], [7.0276, 5.2707, 1.7569], [8.7845, 3.5138, 1.7569], [8.7845, 5.2707, 0.0], [7.0276, 3.5138, 3.5138], [7.0276, 5.2707, 5.2707], [8.7845, 3.5138, 5.2707], [8.7845, 5.2707, 3.5138], [7.0276, 3.5138, 7.0276], [7.0276, 5.2707, 8.7845], [8.7845, 3.5138, 8.7845], [8.7845, 5.2707, 7.0276], [7.0276, 7.0276, 0.0], [7.0276, 8.7845, 1.7569], [8.7845, 7.0276, 1.7569], [8.7845, 8.7845, 0.0], [7.0276, 7.0276, 3.5138], [7.0276, 8.7845, 5.2707], [8.7845, 7.0276, 5.2707], [8.7845, 8.7845, 3.5138], [7.0276, 7.0276, 7.0276], [7.0276, 8.7845, 8.7845], [8.7845, 7.0276, 8.7845], [8.7845, 8.7845, 7.0276]]}}, {"cell": "grain with one Ta", "site": "in place of one Co, 12 neighbours at 2.57 Å and the next at 3.49, -0.3 µB", "energy_from_the_grain_eV": 0.0, "dft_version": "0.2.0", "k_mesh": [6, 6, 6], "energy_eV": -559019.9253549278, "stress_GPa": [[-1.0894, -0.0, 0.0], [-0.0, -1.0894, -0.0], [0.0, -0.0, -1.0894]], "total_site_moment_bohr_magnetons": 206.54, "start_made_by": "relaxation in the learned potential PET-OMat", "start_angstrom": {"symbols": ["Ta", "Co", "Co", "Co", "Co", "Co", "Co", "Co", "Co", "Co", "Co", "Co", "Co", "Co", "Co", "Co", "Co", "Co", "Co", "Co", "Co", "Co", "Co", "Co", "Co", "Co", "Co", "Co", "Co", "Co", "Co", "Co", "Co", "Co", "Co", "Co", "Co", "Co", "Co", "Co", "Co", "Co", "Co", "Co", "Co", "Co", "Co", "Co", "Co", "Co", "Co", "Co", "Co", "Co", "Co", "Co", "Co", "Co", "Co", "Co", "Co", "Co", "Co", "Co", "Co", "Co", "Co", "Co", "Co", "Co", "Co", "Co", "Co", "Co", "Co", "Co", "Co", "Co", "Co", "Co", "Co", "Co", "Co", "Co", "Co", "Co", "Co", "Co", "Co", "Co", "Co", "Co", "Co", "Co", "Co", "Co", "Co", "Co", "Co", "Co", "Co", "Co", "Co", "Co", "Co", "Co", "Co", "Co"], "cell": [[10.5414, 0.0, 0.0], [0.0, 10.5414, 0.0], [0.0, 0.0, 10.5414]], "positions": [[0.001141, 0.002503, 0.005775], [0.001141, 1.817131, 1.820403], [1.815769, 0.002503, 1.820403], [1.815769, 1.817131, 0.005775], [0.001141, 0.002503, 3.499321], [0.001141, 1.757272, 5.276475], [1.75591, 0.002503, 5.276475], [1.766099, 1.76746, 3.52775], [0.001141, 0.002503, 7.053629], [0.001141, 1.817131, 8.732547], [1.815769, 0.002503, 8.732547], [1.766099, 1.76746, 7.0252], [0.001141, 3.496049, 0.005775], [0.001141, 5.273203, 1.760544], [1.766099, 3.524478, 1.770732], [1.75591, 5.273203, 0.005775], [0.001141, 3.531685, 3.534957], [0.001141, 5.273203, 5.276475], [1.762634, 3.522156, 5.276475], [1.762634, 5.273203, 3.525428], [0.001141, 3.531685, 7.017994], [0.001141, 5.273203, 8.792406], [1.766099, 3.524478, 8.782218], [1.762634, 5.273203, 7.027522], [0.001141, 7.050357, 0.005775], [0.001141, 8.729275, 1.820403], [1.766099, 7.021929, 1.770732], [1.815769, 8.729275, 0.005775], [0.001141, 7.014722, 3.534957], [0.001141, 8.789134, 5.276475], [1.762634, 7.02425, 5.276475], [1.766099, 8.778946, 3.52775], [0.001141, 7.014722, 7.017994], [0.001141, 8.729275, 8.732547], [1.766099, 7.021929, 8.782218], [1.766099, 8.778946, 7.0252], [3.494687, 0.002503, 0.005775], [3.523116, 1.76746, 1.770732], [5.271841, 0.002503, 1.760544], [5.271841, 1.757272, 0.005775], [3.530323, 0.002503, 3.534957], [3.520795, 1.763995, 5.276475], [5.271841, 0.002503, 5.276475], [5.271841, 1.763995, 3.525428], [3.530323, 0.002503, 7.017994], [3.523116, 1.76746, 8.782218], [5.271841, 0.002503, 8.792406], [5.271841, 1.763995, 7.027522], [3.530323, 3.531685, 0.005775], [3.520795, 5.273203, 1.767267], [5.271841, 3.522156, 1.767267], [5.271841, 5.273203, 0.005775], [3.519245, 3.520606, 3.523878], [3.517765, 5.273203, 5.276475], [5.271841, 3.519127, 5.276475], [5.271841, 5.273203, 3.522399], [3.519245, 3.520606, 7.029072], [3.520795, 5.273203, 8.785683], [5.271841, 3.522156, 8.785683], [5.271841, 5.273203, 7.030551], [3.530323, 7.014722, 0.005775], [3.523116, 8.778946, 1.770732], [5.271841, 7.02425, 1.767267], [5.271841, 8.789134, 0.005775], [3.519245, 7.0258, 3.523878], [3.520795, 8.782411, 5.276475], [5.271841, 7.02728, 5.276475], [5.271841, 8.782411, 3.525428], [3.519245, 7.0258, 7.029072], [3.523116, 8.778946, 8.782218], [5.271841, 7.02425, 8.785683], [5.271841, 8.782411, 7.027522], [7.048996, 0.002503, 0.005775], [7.020567, 1.76746, 1.770732], [8.727914, 0.002503, 1.820403], [8.727914, 1.817131, 0.005775], [7.01336, 0.002503, 3.534957], [7.022888, 1.763995, 5.276475], [8.787772, 0.002503, 5.276475], [8.777584, 1.76746, 3.52775], [7.01336, 0.002503, 7.017994], [7.020567, 1.76746, 8.782218], [8.727914, 0.002503, 8.732547], [8.777584, 1.76746, 7.0252], [7.01336, 3.531685, 0.005775], [7.022888, 5.273203, 1.767267], [8.777584, 3.524478, 1.770732], [8.787772, 5.273203, 0.005775], [7.024438, 3.520606, 3.523878], [7.025918, 5.273203, 5.276475], [8.781049, 3.522156, 5.276475], [8.781049, 5.273203, 3.525428], [7.024438, 3.520606, 7.029072], [7.022888, 5.273203, 8.785683], [8.777584, 3.524478, 8.782218], [8.781049, 5.273203, 7.027522], [7.01336, 7.014722, 0.005775], [7.020567, 8.778946, 1.770732], [8.777584, 7.021929, 1.770732], [8.727914, 8.729275, 0.005775], [7.024438, 7.0258, 3.523878], [7.022888, 8.782411, 5.276475], [8.781049, 7.02425, 5.276475], [8.777584, 8.778946, 3.52775], [7.024438, 7.0258, 7.029072], [7.020567, 8.778946, 8.782218], [8.777584, 7.021929, 8.782218], [8.777584, 8.778946, 7.0252]]}, "relaxed_by_dft_angstrom": {"symbols": ["Ta", "Co", "Co", "Co", "Co", "Co", "Co", "Co", "Co", "Co", "Co", "Co", "Co", "Co", "Co", "Co", "Co", "Co", "Co", "Co", "Co", "Co", "Co", "Co", "Co", "Co", "Co", "Co", "Co", "Co", "Co", "Co", "Co", "Co", "Co", "Co", "Co", "Co", "Co", "Co", "Co", "Co", "Co", "Co", "Co", "Co", "Co", "Co", "Co", "Co", "Co", "Co", "Co", "Co", "Co", "Co", "Co", "Co", "Co", "Co", "Co", "Co", "Co", "Co", "Co", "Co", "Co", "Co", "Co", "Co", "Co", "Co", "Co", "Co", "Co", "Co", "Co", "Co", "Co", "Co", "Co", "Co", "Co", "Co", "Co", "Co", "Co", "Co", "Co", "Co", "Co", "Co", "Co", "Co", "Co", "Co", "Co", "Co", "Co", "Co", "Co", "Co", "Co", "Co", "Co", "Co", "Co", "Co"], "cell": [[10.5414, 0.0, 0.0], [0.0, 10.5414, 0.0], [0.0, 0.0, 10.5414]], "positions": [[0.001141, 0.002503, 0.005775], [0.001141, 1.817131, 1.820403], [1.815769, 0.002503, 1.820403], [1.815769, 1.817131, 0.005775], [0.001141, 0.002503, 3.499321], [0.001141, 1.757272, 5.276475], [1.75591, 0.002503, 5.276475], [1.766098, 1.76746, 3.52775], [0.001141, 0.002503, 7.053629], [0.001141, 1.817131, 8.732547], [1.815769, 0.002503, 8.732547], [1.766098, 1.76746, 7.0252], [0.001141, 3.496049, 0.005775], [0.001141, 5.273203, 1.760544], [1.766098, 3.524478, 1.770732], [1.75591, 5.273203, 0.005775], [0.001141, 3.531685, 3.534957], [0.001141, 5.273203, 5.276475], [1.762633, 3.522156, 5.276475], [1.762633, 5.273203, 3.525428], [0.001141, 3.531685, 7.017994], [0.001141, 5.273203, 8.792406], [1.766098, 3.524478, 8.782218], [1.762633, 5.273203, 7.027522], [0.001141, 7.050357, 0.005775], [0.001141, 8.729275, 1.820403], [1.766098, 7.021928, 1.770732], [1.815769, 8.729275, 0.005775], [0.001141, 7.014722, 3.534957], [0.001141, 8.789134, 5.276475], [1.762633, 7.02425, 5.276475], [1.766098, 8.778946, 3.52775], [0.001141, 7.014722, 7.017994], [0.001141, 8.729275, 8.732547], [1.766098, 7.021928, 8.782218], [1.766098, 8.778946, 7.0252], [3.494687, 0.002503, 0.005775], [3.523116, 1.76746, 1.770732], [5.271841, 0.002503, 1.760544], [5.271841, 1.757272, 0.005775], [3.530323, 0.002503, 3.534957], [3.520794, 1.763995, 5.276475], [5.271841, 0.002503, 5.276475], [5.271841, 1.763995, 3.525428], [3.530323, 0.002503, 7.017994], [3.523116, 1.76746, 8.782218], [5.271841, 0.002503, 8.792406], [5.271841, 1.763995, 7.027522], [3.530323, 3.531685, 0.005775], [3.520794, 5.273203, 1.767267], [5.271841, 3.522156, 1.767267], [5.271841, 5.273203, 0.005775], [3.519244, 3.520606, 3.523878], [3.517765, 5.273203, 5.276475], [5.271841, 3.519127, 5.276475], [5.271841, 5.273203, 3.522399], [3.519244, 3.520606, 7.029072], [3.520794, 5.273203, 8.785683], [5.271841, 3.522156, 8.785683], [5.271841, 5.273203, 7.030551], [3.530323, 7.014722, 0.005775], [3.523116, 8.778946, 1.770732], [5.271841, 7.02425, 1.767267], [5.271841, 8.789134, 0.005775], [3.519244, 7.0258, 3.523878], [3.520794, 8.782411, 5.276475], [5.271841, 7.027279, 5.276475], [5.271841, 8.782411, 3.525428], [3.519244, 7.0258, 7.029072], [3.523116, 8.778946, 8.782218], [5.271841, 7.02425, 8.785683], [5.271841, 8.782411, 7.027522], [7.048995, 0.002503, 0.005775], [7.020567, 1.76746, 1.770732], [8.727913, 0.002503, 1.820403], [8.727913, 1.817131, 0.005775], [7.01336, 0.002503, 3.534957], [7.022888, 1.763995, 5.276475], [8.787772, 0.002503, 5.276475], [8.777584, 1.76746, 3.52775], [7.01336, 0.002503, 7.017994], [7.020567, 1.76746, 8.782218], [8.727913, 0.002503, 8.732547], [8.777584, 1.76746, 7.0252], [7.01336, 3.531685, 0.005775], [7.022888, 5.273203, 1.767267], [8.777584, 3.524478, 1.770732], [8.787772, 5.273203, 0.005775], [7.024438, 3.520606, 3.523878], [7.025918, 5.273203, 5.276475], [8.781049, 3.522156, 5.276475], [8.781049, 5.273203, 3.525428], [7.024438, 3.520606, 7.029072], [7.022888, 5.273203, 8.785683], [8.777584, 3.524478, 8.782218], [8.781049, 5.273203, 7.027522], [7.01336, 7.014722, 0.005775], [7.020567, 8.778946, 1.770732], [8.777584, 7.021928, 1.770732], [8.727913, 8.729275, 0.005775], [7.024438, 7.0258, 3.523878], [7.022888, 8.782411, 5.276475], [8.781049, 7.02425, 5.276475], [8.777584, 8.778946, 3.52775], [7.024438, 7.0258, 7.029072], [7.020567, 8.778946, 8.782218], [8.777584, 7.021928, 8.782218], [8.777584, 8.778946, 7.0252]]}}, {"cell": "clean Σ5(210) tilt boundary", "dft_version": "0.2.0", "k_mesh": [5, 4, 2], "energy_eV": -451566.4246210194, "stress_GPa": [[1.6314, -0.0106, 0.0351], [-0.0106, 3.216, 0.0229], [0.0351, 0.0229, 0.1059]], "total_site_moment_bohr_magnetons": 171.86, "start_made_by": "relaxation in the learned potential PET-OMat", "start_angstrom": {"symbols": ["Co", "Co", "Co", "Co", "Co", "Co", "Co", "Co", "Co", "Co", "Co", "Co", "Co", "Co", "Co", "Co", "Co", "Co", "Co", "Co", "Co", "Co", "Co", "Co", "Co", "Co", "Co", "Co", "Co", "Co", "Co", "Co", "Co", "Co", "Co", "Co", "Co", "Co", "Co", "Co", "Co", "Co", "Co", "Co", "Co", "Co", "Co", "Co", "Co", "Co", "Co", "Co", "Co", "Co", "Co", "Co", "Co", "Co", "Co", "Co", "Co", "Co", "Co", "Co", "Co", "Co", "Co", "Co", "Co", "Co", "Co", "Co", "Co", "Co", "Co", "Co", "Co", "Co", "Co", "Co", "Co", "Co", "Co", "Co", "Co", "Co", "Co", "Co"], "cell": [[7.0276, 0.0, 0.0], [0.0, 7.857096, -0.0], [-1.7569, -0.78571, 17.805987]], "positions": [[1.753147, 3.133728, 14.070207], [3.510207, 4.693011, 14.590036], [1.753363, 6.259583, 15.442981], [1.753302, 3.944539, 16.295298], [3.510115, 5.486709, 17.005949], [5.267083, -0.78548, 17.817278], [1.753352, 1.585137, 0.82262], [3.510165, 3.127307, 1.533271], [3.510104, 0.812263, 2.385587], [1.75326, 2.378835, 3.238532], [3.510319, 3.938118, 3.758361], [1.752694, 5.520577, 12.975297], [1.753119, 3.137698, 11.877654], [3.509909, 4.696283, 11.354159], [3.509965, 2.325697, 10.513047], [1.753144, 3.947771, 9.649158], [1.753283, 1.571649, 8.914284], [3.510322, 3.124075, 8.17941], [1.753502, 4.74615, 7.315522], [1.753558, 2.375563, 6.474409], [3.510348, 3.934149, 5.950914], [3.510773, 1.551269, 4.853271], [3.510047, 7.062276, 14.070207], [5.267107, 0.764463, 14.590036], [3.510263, 2.331036, 15.442981], [3.510202, 0.015991, 16.295298], [5.267015, 1.558161, 17.005949], [-0.003617, 3.143068, 17.817278], [3.510252, 5.513685, 0.82262], [5.267065, 7.055855, 1.533271], [5.267004, 4.740811, 2.385587], [3.51016, 6.307383, 3.238532], [5.267219, 0.00957, 3.758361], [3.509594, 1.59203, 12.975297], [3.510019, 7.066245, 11.877654], [5.266809, 0.767735, 11.354159], [5.266865, 6.254244, 10.513047], [3.510044, 0.019223, 9.649158], [3.510183, 5.500197, 8.914284], [5.267222, 7.052623, 8.17941], [3.510402, 0.817602, 7.315522], [3.510458, 6.304111, 6.474409], [5.267248, 0.005601, 5.950914], [5.267673, 5.479817, 4.853271], [5.266947, 3.133728, 14.070207], [-0.003593, 4.693011, 14.590036], [5.267163, 6.259583, 15.442981], [5.267102, 3.944539, 16.295298], [-0.003685, 5.486709, 17.005949], [1.753283, -0.78548, 17.817278], [5.267152, 1.585137, 0.82262], [-0.003635, 3.127307, 1.533271], [-0.003696, 0.812263, 2.385587], [5.26706, 2.378835, 3.238532], [-0.003481, 3.938118, 3.758361], [5.266494, 5.520577, 12.975297], [5.266919, 3.137698, 11.877654], [-0.003891, 4.696283, 11.354159], [-0.003835, 2.325697, 10.513047], [5.266944, 3.947771, 9.649158], [5.267083, 1.571649, 8.914284], [-0.003478, 3.124075, 8.17941], [5.267302, 4.74615, 7.315522], [5.267358, 2.375563, 6.474409], [-0.003452, 3.934149, 5.950914], [-0.003027, 1.551269, 4.853271], [-0.003753, 7.062276, 14.070207], [1.753307, 0.764463, 14.590036], [-0.003537, 2.331036, 15.442981], [-0.003598, 0.015991, 16.295298], [1.753215, 1.558161, 17.005949], [3.510183, 3.143068, 17.817278], [-0.003548, 5.513685, 0.82262], [1.753265, 7.055855, 1.533271], [1.753204, 4.740811, 2.385587], [-0.00364, 6.307383, 3.238532], [1.753419, 0.00957, 3.758361], [-0.004206, 1.59203, 12.975297], [-0.003781, 7.066245, 11.877654], [1.753009, 0.767735, 11.354159], [1.753065, 6.254244, 10.513047], [-0.003756, 0.019223, 9.649158], [-0.003617, 5.500197, 8.914284], [1.753422, 7.052623, 8.17941], [-0.003398, 0.817602, 7.315522], [-0.003342, 6.304111, 6.474409], [1.753448, 0.005601, 5.950914], [1.753873, 5.479817, 4.853271]]}, "relaxed_by_dft_angstrom": {"symbols": ["Co", "Co", "Co", "Co", "Co", "Co", "Co", "Co", "Co", "Co", "Co", "Co", "Co", "Co", "Co", "Co", "Co", "Co", "Co", "Co", "Co", "Co", "Co", "Co", "Co", "Co", "Co", "Co", "Co", "Co", "Co", "Co", "Co", "Co", "Co", "Co", "Co", "Co", "Co", "Co", "Co", "Co", "Co", "Co", "Co", "Co", "Co", "Co", "Co", "Co", "Co", "Co", "Co", "Co", "Co", "Co", "Co", "Co", "Co", "Co", "Co", "Co", "Co", "Co", "Co", "Co", "Co", "Co", "Co", "Co", "Co", "Co", "Co", "Co", "Co", "Co", "Co", "Co", "Co", "Co", "Co", "Co", "Co", "Co", "Co", "Co", "Co", "Co"], "cell": [[7.0276, 0.0, 0.0], [0.0, 7.857096, 0.0], [-1.7569, -0.78571, 17.805987]], "positions": [[1.753403, 3.126752, 14.063715], [3.510309, 4.68473, 14.605615], [1.753304, 6.254845, 15.459917], [1.75337, 3.94184, 16.287407], [3.510266, 5.491234, 17.007361], [5.267083, -0.78548, 17.817278], [1.753201, 1.580612, 0.821207], [3.510097, 3.130007, 1.541161], [3.510163, 0.817001, 2.368651], [1.753158, 2.387116, 3.222953], [3.510063, 3.945094, 3.764853], [1.753025, 5.52484, 12.976732], [1.752983, 3.131037, 11.879602], [3.509924, 4.687573, 11.351225], [3.509956, 2.321942, 10.498071], [1.753191, 3.946679, 9.653115], [1.753283, 1.571649, 8.914284], [3.510276, 3.125167, 8.175454], [1.753511, 4.749904, 7.330497], [1.753543, 2.384273, 6.477343], [3.510484, 3.940809, 5.948966], [3.510442, 1.547006, 4.851836], [3.510303, 7.0553, 14.063715], [5.267209, 0.756182, 14.605615], [3.510204, 2.326297, 15.459917], [3.51027, 0.013292, 16.287407], [5.267166, 1.562686, 17.007361], [-0.003617, 3.143068, 17.817278], [3.510101, 5.50916, 0.821207], [5.266997, 7.058555, 1.541161], [5.267063, 4.745549, 2.368651], [3.510058, 6.315664, 3.222953], [5.266963, 0.016546, 3.764853], [3.509925, 1.596292, 12.976732], [3.509883, 7.059585, 11.879602], [5.266824, 0.759025, 11.351225], [5.266856, 6.25049, 10.498071], [3.510091, 0.018131, 9.653115], [3.510183, 5.500197, 8.914284], [5.267176, 7.053715, 8.175454], [3.510411, 0.821356, 7.330497], [3.510443, 6.312821, 6.477343], [5.267384, 0.012261, 5.948966], [5.267342, 5.475554, 4.851836], [5.267203, 3.126752, 14.063715], [-0.003491, 4.68473, 14.605615], [5.267104, 6.254845, 15.459917], [5.26717, 3.94184, 16.287407], [-0.003534, 5.491234, 17.007361], [1.753283, -0.78548, 17.817278], [5.267001, 1.580612, 0.821207], [-0.003703, 3.130007, 1.541161], [-0.003637, 0.817001, 2.368651], [5.266958, 2.387116, 3.222953], [-0.003737, 3.945094, 3.764853], [5.266825, 5.52484, 12.976732], [5.266783, 3.131037, 11.879602], [-0.003876, 4.687573, 11.351225], [-0.003844, 2.321942, 10.498071], [5.266991, 3.946679, 9.653115], [5.267083, 1.571649, 8.914284], [-0.003524, 3.125167, 8.175454], [5.267311, 4.749904, 7.330497], [5.267343, 2.384273, 6.477343], [-0.003316, 3.940809, 5.948966], [-0.003358, 1.547006, 4.851836], [-0.003497, 7.0553, 14.063715], [1.753409, 0.756182, 14.605615], [-0.003596, 2.326297, 15.459917], [-0.00353, 0.013292, 16.287407], [1.753366, 1.562686, 17.007361], [3.510183, 3.143068, 17.817278], [-0.003699, 5.50916, 0.821207], [1.753197, 7.058555, 1.541161], [1.753263, 4.745549, 2.368651], [-0.003742, 6.315664, 3.222953], [1.753163, 0.016546, 3.764853], [-0.003875, 1.596292, 12.976732], [-0.003917, 7.059585, 11.879602], [1.753024, 0.759025, 11.351225], [1.753056, 6.25049, 10.498071], [-0.003709, 0.018131, 9.653115], [-0.003617, 5.500197, 8.914284], [1.753376, 7.053715, 8.175454], [-0.003389, 0.821356, 7.330497], [-0.003357, 6.312821, 6.477343], [1.753584, 0.012261, 5.948966], [1.753542, 5.475554, 4.851836]]}}, {"cell": "Σ5(210) tilt boundary with one Ta", "site": "in place of one Co, 0.4 Å from site 2, 15 neighbours at 2.50–3.17 Å and the next at 3.41, -0.4 µB", "energy_from_the_grain_eV": -0.677, "dft_version": "0.2.0", "k_mesh": [5, 4, 2], "energy_eV": -456379.4005701887, "stress_GPa": [[0.4878, -0.0054, 0.0146], [-0.0054, 2.033, -0.4133], [0.0146, -0.4133, -0.8542]], "total_site_moment_bohr_magnetons": 167.82, "start_made_by": "relaxation in the learned potential PET-OMat", "start_angstrom": {"symbols": ["Co", "Co", "Co", "Co", "Co", "Co", "Co", "Co", "Co", "Co", "Co", "Co", "Co", "Co", "Co", "Co", "Co", "Co", "Co", "Co", "Co", "Co", "Co", "Co", "Co", "Co", "Co", "Co", "Co", "Co", "Co", "Co", "Co", "Co", "Co", "Co", "Co", "Co", "Co", "Co", "Co", "Co", "Co", "Co", "Co", "Co", "Co", "Co", "Co", "Co", "Co", "Co", "Co", "Co", "Co", "Co", "Co", "Ta", "Co", "Co", "Co", "Co", "Co", "Co", "Co", "Co", "Co", "Co", "Co", "Co", "Co", "Co", "Co", "Co", "Co", "Co", "Co", "Co", "Co", "Co", "Co", "Co", "Co", "Co", "Co", "Co", "Co", "Co"], "cell": [[7.0276, 0.0, 0.0], [0.0, 7.857096, 0.0], [-1.7569, -0.78571, 17.805987]], "positions": [[1.743257, 3.205072, 14.041049], [3.509843, 4.710297, 14.731155], [1.751886, 6.306312, 15.498163], [1.743483, 3.974682, 16.305144], [3.509558, 5.533081, 17.043121], [5.268198, -0.746339, 17.837513], [1.752957, 1.614224, 0.829237], [3.510076, 3.159823, 1.545302], [3.507963, 0.849654, 2.378059], [1.754071, 2.4166, 3.235827], [3.50996, 3.977022, 3.756624], [1.922339, 5.579823, 13.051886], [1.92226, 3.004912, 11.869015], [3.5092, 4.685304, 11.269785], [3.510161, 2.23788, 10.361717], [1.751773, 3.898318, 9.657107], [1.736243, 1.527982, 8.882212], [3.51089, 3.096598, 8.146356], [1.755085, 4.711391, 7.325247], [1.753184, 2.356866, 6.464896], [3.510966, 3.915676, 5.931553], [3.509735, 1.543482, 4.850425], [3.51035, 7.136982, 14.110977], [5.305367, 0.806594, 14.613073], [3.509388, 2.359417, 15.446314], [3.509951, 0.060254, 16.31699], [5.269235, 1.599955, 17.012115], [-0.004146, 3.175505, 17.830558], [3.509736, 5.542457, 0.835448], [5.265406, 7.094034, 1.559842], [5.268047, 4.777404, 2.369337], [3.509834, 6.345869, 3.248051], [5.269153, 0.047937, 3.767461], [3.511069, 1.515055, 12.99541], [3.510534, 7.063017, 11.882096], [5.255763, 0.716062, 11.307895], [5.275608, 6.228045, 10.49569], [3.510388, -0.05453, 9.626645], [3.51096, 5.452674, 8.897708], [5.269042, 7.003279, 8.164097], [3.511183, 0.784822, 7.318591], [3.510507, 6.281418, 6.463849], [5.269625, -0.018873, 5.944444], [5.276696, 5.472557, 4.853091], [5.276695, 3.204178, 14.041276], [-0.003979, 4.743321, 14.624878], [5.267536, 6.305794, 15.498697], [5.276068, 3.973983, 16.303724], [-0.003722, 5.531634, 17.030046], [1.751177, -0.746056, 17.837246], [5.266244, 1.617744, 0.838892], [-0.004696, 3.161775, 1.546912], [-0.002255, 0.851412, 2.375789], [5.265393, 2.417489, 3.239398], [-0.004216, 3.971194, 3.764081], [5.097167, 5.577945, 13.051442], [5.098195, 3.005484, 11.868718], [-0.004464, 4.567321, 11.728398], [-0.003077, 2.249582, 10.493518], [5.26971, 3.8987, 9.657451], [5.284764, 1.528286, 8.882251], [-0.003402, 3.091495, 8.176325], [5.266696, 4.711009, 7.325075], [5.267608, 2.356967, 6.463093], [-0.002182, 3.909568, 5.945861], [-0.002233, 1.546876, 4.846923], [-0.004464, 7.054832, 14.05497], [1.713865, 0.805969, 14.610724], [-0.003788, 2.380992, 15.466942], [-0.003949, 0.052551, 16.289513], [1.750221, 1.599958, 17.010987], [3.509722, 3.173663, 17.817915], [-0.004259, 5.542864, 0.831984], [1.75397, 7.089977, 1.555267], [1.751478, 4.777999, 2.374087], [-0.004297, 6.343905, 3.23259], [1.750338, 0.045049, 3.768171], [-0.003975, 1.661864, 12.956503], [-0.00308, 7.133718, 11.879325], [1.764575, 0.715551, 11.308703], [1.745377, 6.227914, 10.495368], [-0.003347, -0.035733, 9.620428], [-0.003193, 5.451355, 8.921128], [1.752251, 7.003166, 8.164063], [-0.003308, 0.78615, 7.309584], [-0.003545, 6.274639, 6.499211], [1.752791, -0.018434, 5.945102], [1.744682, 5.473203, 4.85459]]}, "relaxed_by_dft_angstrom": {"symbols": ["Co", "Co", "Co", "Co", "Co", "Co", "Co", "Co", "Co", "Co", "Co", "Co", "Co", "Co", "Co", "Co", "Co", "Co", "Co", "Co", "Co", "Co", "Co", "Co", "Co", "Co", "Co", "Co", "Co", "Co", "Co", "Co", "Co", "Co", "Co", "Co", "Co", "Co", "Co", "Co", "Co", "Co", "Co", "Co", "Co", "Co", "Co", "Co", "Co", "Co", "Co", "Co", "Co", "Co", "Co", "Co", "Co", "Ta", "Co", "Co", "Co", "Co", "Co", "Co", "Co", "Co", "Co", "Co", "Co", "Co", "Co", "Co", "Co", "Co", "Co", "Co", "Co", "Co", "Co", "Co", "Co", "Co", "Co", "Co", "Co", "Co", "Co", "Co"], "cell": [[7.0276, 0.0, 0.0], [0.0, 7.857096, 0.0], [-1.7569, -0.78571, 17.805987]], "positions": [[1.719222, 3.218676, 14.043783], [3.510243, 4.709424, 14.712585], [1.755497, 6.306986, 15.479135], [1.746046, 3.974277, 16.305557], [3.509975, 5.530655, 17.0314], [5.268793, -0.748711, 17.835669], [1.753032, 1.613831, 0.830299], [3.509989, 3.15932, 1.543989], [3.507012, 0.847129, 2.377124], [1.753496, 2.414179, 3.240566], [3.510265, 3.967968, 3.756993], [1.923897, 5.602666, 13.067249], [1.946847, 3.001414, 11.877982], [3.51059, 4.687994, 11.278988], [3.509892, 2.233951, 10.357226], [1.746306, 3.88837, 9.653211], [1.735487, 1.521908, 8.881792], [3.510568, 3.098663, 8.141927], [1.754868, 4.713095, 7.322839], [1.753979, 2.355804, 6.463923], [3.509996, 3.917905, 5.930595], [3.50821, 1.536472, 4.847806], [3.510185, 7.168438, 14.106269], [5.310612, 0.825716, 14.618315], [3.510358, 2.366515, 15.441421], [3.510332, 0.063401, 16.321996], [5.266895, 1.597387, 17.018011], [-0.003991, 3.177302, 17.835722], [3.509911, 5.544879, 0.832987], [5.266297, 7.090202, 1.554505], [5.26738, 4.774246, 2.371079], [3.510816, 6.342721, 3.245458], [5.269384, 0.043507, 3.765437], [3.50965, 1.515318, 13.021786], [3.509669, 7.067017, 11.87848], [5.25114, 0.713585, 11.309447], [5.268166, 6.221065, 10.484927], [3.510118, -0.05629, 9.620731], [3.510323, 5.443941, 8.900564], [5.265647, 7.003249, 8.163069], [3.511018, 0.786153, 7.318474], [3.510255, 6.278442, 6.474129], [5.268649, -0.021866, 5.943249], [5.275454, 5.470701, 4.855255], [5.301246, 3.219888, 14.043137], [-0.003462, 4.758749, 14.637463], [5.264685, 6.307031, 15.479313], [5.274091, 3.974473, 16.305714], [-0.003526, 5.528722, 17.02279], [1.751416, -0.748713, 17.834746], [5.266993, 1.615918, 0.843044], [-0.003723, 3.159582, 1.546888], [-0.000727, 0.848325, 2.377842], [5.266419, 2.414765, 3.245527], [-0.004082, 3.969244, 3.761811], [5.096157, 5.604105, 13.067044], [5.073018, 3.000411, 11.877844], [-0.003982, 4.555483, 11.742933], [-0.003569, 2.241656, 10.503604], [5.27414, 3.888001, 9.65249], [5.284979, 1.521992, 8.881934], [-0.00356, 3.089784, 8.169882], [5.265712, 4.712831, 7.322048], [5.267192, 2.35489, 6.460729], [-0.003025, 3.911567, 5.944102], [-0.001318, 1.547502, 4.851661], [-0.003696, 7.073253, 14.036479], [1.709514, 0.825358, 14.618759], [-0.003995, 2.380838, 15.481868], [-0.003869, 0.046872, 16.292569], [1.75335, 1.597064, 17.016861], [3.510285, 3.171798, 17.819319], [-0.003658, 5.5452, 0.83163], [1.753779, 7.089727, 1.550765], [1.752692, 4.777194, 2.377925], [-0.004475, 6.342878, 3.236446], [1.750726, 0.037889, 3.767529], [-0.0038, 1.658305, 12.95554], [-0.003883, 7.104578, 11.859822], [1.768665, 0.713862, 11.309289], [1.75195, 6.221047, 10.485069], [-0.00393, -0.031189, 9.620134], [-0.003895, 5.450308, 8.919635], [1.754818, 7.003288, 8.163456], [-0.004154, 0.785993, 7.306391], [-0.003203, 6.275936, 6.491238], [1.751795, -0.019796, 5.945311], [1.745308, 5.471233, 4.857696]]}}, {"cell": "Σ5(210) tilt boundary with one Ta", "site": "in place of one Co, 0.0 Å from site 3, 12 neighbours at 2.64–2.68 Å and the next at 3.42, -0.5 µB", "energy_from_the_grain_eV": -0.623, "dft_version": "0.2.0", "k_mesh": [5, 4, 2], "energy_eV": -456379.3283189312, "stress_GPa": [[0.598, -0.0085, 0.0166], [-0.0085, 2.2779, -0.0132], [0.0166, -0.0132, -1.4308]], "total_site_moment_bohr_magnetons": 167.56, "start_made_by": "relaxation in the learned potential PET-OMat", "start_angstrom": {"symbols": ["Co", "Co", "Co", "Co", "Co", "Co", "Co", "Co", "Co", "Co", "Co", "Co", "Co", "Co", "Co", "Co", "Co", "Co", "Co", "Co", "Co", "Co", "Co", "Co", "Co", "Co", "Co", "Co", "Co", "Co", "Co", "Co", "Co", "Co", "Co", "Co", "Co", "Co", "Co", "Co", "Co", "Co", "Co", "Co", "Co", "Co", "Co", "Co", "Co", "Co", "Co", "Co", "Co", "Co", "Co", "Co", "Co", "Co", "Co", "Co", "Co", "Co", "Co", "Co", "Co", "Co", "Co", "Co", "Co", "Co", "Co", "Co", "Co", "Co", "Co", "Co", "Co", "Ta", "Co", "Co", "Co", "Co", "Co", "Co", "Co", "Co", "Co", "Co"], "cell": [[7.0276, 0.0, 0.0], [0.0, 7.857096, 0.0], [-1.7569, -0.78571, 17.805987]], "positions": [[1.828996, 3.144601, 14.082575], [3.510673, 4.716306, 14.690562], [1.748079, 6.242149, 15.47306], [1.747825, 3.937689, 16.320831], [3.510155, 5.485905, 17.043319], [5.274374, -0.792248, 17.835436], [1.752924, 1.578356, 0.841973], [3.510572, 3.132252, 1.570511], [3.509174, 0.820532, 2.379918], [1.753384, 2.393238, 3.239893], [3.509903, 3.956352, 3.775188], [1.795465, 5.513135, 12.981252], [1.829434, 3.149437, 11.871642], [3.509367, 4.722368, 11.274251], [3.509879, 2.318875, 10.437735], [1.747952, 3.947818, 9.63274], [1.750306, 1.582785, 8.873027], [3.510487, 3.134919, 8.15194], [1.751012, 4.760438, 7.323495], [1.753965, 2.398815, 6.44479], [3.510458, 3.961709, 5.947593], [3.509359, 1.55072, 4.848448], [3.510683, 7.064832, 14.074916], [5.235671, 0.748239, 14.721065], [3.509676, 2.32043, 15.5333], [3.509867, -0.009305, 16.334161], [5.270313, 1.563429, 17.054555], [-0.003786, 3.145686, 17.859564], [3.5089, 5.510894, 0.844709], [5.266633, 7.063118, 1.557096], [5.265975, 4.754651, 2.388368], [3.509744, 6.324805, 3.239612], [5.266962, 0.024761, 3.771262], [3.508415, 1.563935, 12.980096], [3.510409, 7.071717, 11.876358], [5.237544, 0.755599, 11.242538], [5.273268, 6.241741, 10.496663], [3.510081, 0.002933, 9.616173], [3.510535, 5.504188, 8.88939], [5.278147, 7.05459, 8.170981], [3.510516, 0.830889, 7.312892], [3.510261, 6.327319, 6.472454], [5.270248, 0.019443, 5.950176], [5.268418, 5.488008, 4.856506], [5.191483, 3.143242, 14.082538], [-0.004396, 4.631918, 14.551831], [5.272354, 6.242234, 15.473789], [5.272322, 3.937477, 16.320425], [-0.003675, 5.483707, 17.011497], [1.745317, -0.792319, 17.835223], [5.266787, 1.579481, 0.848859], [-0.004652, 3.131665, 1.568595], [-0.002784, 0.820876, 2.380789], [5.266284, 2.394788, 3.245078], [-0.003549, 3.955907, 3.770191], [5.224431, 5.513705, 12.981659], [5.190574, 3.150202, 11.871494], [-0.004078, 4.636638, 11.419859], [-0.003395, 2.360468, 10.430574], [5.272547, 3.94768, 9.632679], [5.27027, 1.582946, 8.873002], [-0.003753, 3.135135, 8.14176], [5.269935, 4.760166, 7.322891], [5.265991, 2.398812, 6.44276], [-0.002612, 3.959562, 5.941287], [-0.002006, 1.551594, 4.850116], [-0.003467, 7.017798, 14.075717], [1.784689, 0.748682, 14.721165], [-0.003276, 2.358881, 15.541272], [-0.003703, 0.016907, 16.290576], [1.750279, 1.563739, 17.055764], [3.509849, 3.144894, 17.852999], [-0.002966, 5.510624, 0.844909], [1.752956, 7.055834, 1.552776], [1.753987, 4.753282, 2.39222], [-0.003851, 6.324942, 3.23906], [1.75329, 0.022772, 3.770298], [-0.003862, 1.627724, 12.982023], [-0.002923, 7.023151, 11.877402], [1.782175, 0.755924, 11.242429], [1.747099, 6.242366, 10.495682], [-0.003891, 0.030591, 9.660814], [-0.003567, 5.498715, 8.925418], [1.742657, 7.054913, 8.170661], [-0.00331, 0.831148, 7.319493], [-0.003939, 6.320307, 6.47943], [1.751368, 0.019444, 5.949728], [1.752652, 5.48887, 4.858436]]}, "relaxed_by_dft_angstrom": {"symbols": ["Co", "Co", "Co", "Co", "Co", "Co", "Co", "Co", "Co", "Co", "Co", "Co", "Co", "Co", "Co", "Co", "Co", "Co", "Co", "Co", "Co", "Co", "Co", "Co", "Co", "Co", "Co", "Co", "Co", "Co", "Co", "Co", "Co", "Co", "Co", "Co", "Co", "Co", "Co", "Co", "Co", "Co", "Co", "Co", "Co", "Co", "Co", "Co", "Co", "Co", "Co", "Co", "Co", "Co", "Co", "Co", "Co", "Co", "Co", "Co", "Co", "Co", "Co", "Co", "Co", "Co", "Co", "Co", "Co", "Co", "Co", "Co", "Co", "Co", "Co", "Co", "Co", "Ta", "Co", "Co", "Co", "Co", "Co", "Co", "Co", "Co", "Co", "Co"], "cell": [[7.0276, 0.0, 0.0], [0.0, 7.857096, 0.0], [-1.7569, -0.78571, 17.805987]], "positions": [[1.836908, 3.144342, 14.083976], [3.510579, 4.719576, 14.687152], [1.747843, 6.246686, 15.479041], [1.746477, 3.934496, 16.317902], [3.510411, 5.478963, 17.037573], [5.271273, -0.793559, 17.842538], [1.75288, 1.579937, 0.848734], [3.510341, 3.134615, 1.569448], [3.50966, 0.822968, 2.387263], [1.75437, 2.396249, 3.247633], [3.509789, 3.956051, 3.773682], [1.794739, 5.520618, 12.982249], [1.834301, 3.151007, 11.872892], [3.509958, 4.726259, 11.2795], [3.509997, 2.323677, 10.431456], [1.745934, 3.942174, 9.635372], [1.750037, 1.579507, 8.867376], [3.510143, 3.133156, 8.147904], [1.752063, 4.758406, 7.320336], [1.753826, 2.400205, 6.444378], [3.510323, 3.959881, 5.94485], [3.509464, 1.549768, 4.849077], [3.510114, 7.067154, 14.079978], [5.232178, 0.748982, 14.727284], [3.510081, 2.325374, 15.53942], [3.510329, -0.010304, 16.343763], [5.271448, 1.561366, 17.05845], [-0.003379, 3.145196, 17.860298], [3.509108, 5.511479, 0.845654], [5.266672, 7.06142, 1.557581], [5.266704, 4.758375, 2.394511], [3.508453, 6.325623, 3.246005], [5.266904, 0.023577, 3.7699], [3.509461, 1.553748, 12.980988], [3.509965, 7.0772, 11.874758], [5.23454, 0.758319, 11.228358], [5.272163, 6.245432, 10.491348], [3.50989, 0.000778, 9.606765], [3.509898, 5.494591, 8.897047], [5.270541, 7.050484, 8.163718], [3.510399, 0.830456, 7.307683], [3.510465, 6.32398, 6.462666], [5.270136, 0.02085, 5.94807], [5.270737, 5.486153, 4.856704], [5.183675, 3.143847, 14.084557], [-0.003775, 4.642438, 14.568731], [5.272533, 6.246876, 15.479235], [5.274239, 3.934205, 16.318491], [-0.003561, 5.485001, 17.018451], [1.74904, -0.793677, 17.842386], [5.267276, 1.583205, 0.851694], [-0.003856, 3.133814, 1.568583], [-0.003241, 0.823176, 2.388902], [5.265787, 2.396364, 3.251235], [-0.003445, 3.953706, 3.770994], [5.225345, 5.521369, 12.981924], [5.185102, 3.150862, 11.873886], [-0.004328, 4.648307, 11.398811], [-0.00437, 2.35178, 10.441079], [5.273934, 3.941875, 9.63582], [5.270173, 1.579659, 8.866316], [-0.003671, 3.133236, 8.141607], [5.268335, 4.758114, 7.320658], [5.266877, 2.399842, 6.441799], [-0.003443, 3.959194, 5.942836], [-0.002661, 1.552838, 4.848661], [-0.003462, 7.028182, 14.080025], [1.788164, 0.748989, 14.728159], [-0.003175, 2.34863, 15.521436], [-0.003676, 0.010104, 16.306218], [1.748993, 1.561002, 17.059508], [3.510036, 3.145642, 17.857362], [-0.002578, 5.511461, 0.845773], [1.753392, 7.057213, 1.555446], [1.753567, 4.755749, 2.394572], [-0.002153, 6.325932, 3.243802], [1.753126, 0.023543, 3.770657], [-0.003401, 1.61185, 12.98016], [-0.004089, 7.035372, 11.872098], [1.785449, 0.75797, 11.229417], [1.747734, 6.245243, 10.492361], [-0.003612, 0.020966, 9.642447], [-0.003704, 5.498852, 8.918065], [1.749717, 7.050284, 8.16417], [-0.003544, 0.828929, 7.309861], [-0.00339, 6.320225, 6.472045], [1.750589, 0.021296, 5.948612], [1.749797, 5.486765, 4.858054]]}}, {"cell": "Σ5(210) tilt boundary with one Ta", "site": "in place of one Co, 0.1 Å from site 4, 12 neighbours at 2.49–2.64 Å and the next at 3.28, -0.4 µB", "energy_from_the_grain_eV": -0.019, "dft_version": "0.2.0", "k_mesh": [5, 4, 2], "energy_eV": -456378.7333685184, "stress_GPa": [[0.1208, -0.0063, 0.0171], [-0.0063, 1.9703, 0.0882], [0.0171, 0.0882, -1.1862]], "total_site_moment_bohr_magnetons": 167.78, "start_made_by": "relaxation in the learned potential PET-OMat", "start_angstrom": {"symbols": ["Co", "Co", "Ta", "Co", "Co", "Co", "Co", "Co", "Co", "Co", "Co", "Co", "Co", "Co", "Co", "Co", "Co", "Co", "Co", "Co", "Co", "Co", "Co", "Co", "Co", "Co", "Co", "Co", "Co", "Co", "Co", "Co", "Co", "Co", "Co", "Co", "Co", "Co", "Co", "Co", "Co", "Co", "Co", "Co", "Co", "Co", "Co", "Co", "Co", "Co", "Co", "Co", "Co", "Co", "Co", "Co", "Co", "Co", "Co", "Co", "Co", "Co", "Co", "Co", "Co", "Co", "Co", "Co", "Co", "Co", "Co", "Co", "Co", "Co", "Co", "Co", "Co", "Co", "Co", "Co", "Co", "Co", "Co", "Co", "Co", "Co", "Co", "Co"], "cell": [[7.0276, 0.0, 0.0], [0.0, 7.857096, 0.0], [-1.7569, -0.78571, 17.805987]], "positions": [[1.751313, 3.250103, 14.067751], [3.602953, 4.668773, 14.541843], [1.754043, 6.254191, 15.425258], [1.753479, 3.870298, 16.351812], [3.558766, 5.462314, 17.076821], [5.266179, -0.788901, 17.858007], [1.749886, 1.568493, 0.854538], [3.509429, 3.118236, 1.549669], [3.510312, 0.818025, 2.404646], [1.751354, 2.386486, 3.252288], [3.510183, 3.937443, 3.776736], [1.752612, 5.532739, 12.880259], [1.753169, 3.115278, 11.87758], [3.510843, 4.680671, 11.329267], [3.515081, 2.315114, 10.496006], [1.753783, 3.942321, 9.656645], [1.75351, 1.57283, 8.916724], [3.508731, 3.127893, 8.177342], [1.754152, 4.757503, 7.333172], [1.753342, 2.393051, 6.481008], [3.510228, 3.948299, 5.957863], [3.511541, 1.552986, 4.871422], [3.623465, 7.132855, 14.007163], [5.266768, 0.80812, 14.69469], [3.486585, 2.341936, 15.472612], [3.55818, 0.044298, 16.317636], [5.267011, 1.585975, 17.052215], [-0.006564, 3.123679, 17.842225], [3.50954, 5.508589, 0.826041], [5.268648, 7.052674, 1.572841], [5.261171, 4.738124, 2.386208], [3.509716, 6.310375, 3.236584], [5.264997, 0.013336, 3.787948], [3.521146, 1.626001, 12.972598], [3.495541, 7.041771, 11.84696], [5.266026, 0.750256, 11.35621], [5.26744, 6.249172, 10.481139], [3.511775, 0.021922, 9.643295], [3.512369, 5.502945, 8.902515], [5.268274, 7.057099, 8.170976], [3.510017, 0.830425, 7.333685], [3.510061, 6.322578, 6.473695], [5.267107, 0.024414, 5.961967], [5.262469, 5.47541, 4.860412], [5.268751, 3.077563, 14.0624], [-0.097683, 4.67092, 14.549572], [5.263706, 6.262934, 15.49327], [5.266111, 3.928867, 16.2882], [-0.053141, 5.463488, 17.075201], [1.7532, -0.780274, 17.89674], [5.269761, 1.568562, 0.854596], [-0.003718, 3.117401, 1.582325], [-0.004037, 0.811447, 2.401934], [5.268297, 2.386714, 3.251066], [-0.003998, 3.951883, 3.782331], [5.268844, 5.52575, 12.941309], [5.267553, 3.137403, 11.874229], [-0.004991, 4.68098, 11.327057], [-0.008464, 2.314542, 10.496475], [5.267175, 3.943803, 9.644089], [5.267445, 1.573904, 8.912315], [-0.001423, 3.127045, 8.17889], [5.267293, 4.757041, 7.329415], [5.267214, 2.393985, 6.481911], [-0.001858, 3.947921, 5.960846], [-0.003846, 1.552262, 4.866527], [-0.116965, 7.130933, 14.009624], [1.753522, 0.845761, 14.521073], [0.019271, 2.340551, 15.473879], [-0.052558, 0.042662, 16.317807], [1.752737, 1.50897, 17.01024], [3.512266, 3.122483, 17.842412], [-0.003847, 5.485398, 0.862101], [1.751143, 7.05259, 1.57162], [1.758569, 4.737958, 2.386752], [-0.003919, 6.312659, 3.252541], [1.755177, 0.01354, 3.785681], [-0.014848, 1.623898, 12.972848], [0.011034, 7.043555, 11.847899], [1.753369, 0.755565, 11.355792], [1.752835, 6.250441, 10.454138], [-0.004511, 0.022237, 9.643172], [-0.005321, 5.502701, 8.900852], [1.753039, 7.060604, 8.164922], [-0.002349, 0.830115, 7.331785], [-0.003415, 6.32171, 6.466202], [1.754896, 0.025293, 5.958192], [1.758898, 5.475575, 4.861674]]}, "relaxed_by_dft_angstrom": {"symbols": ["Co", "Co", "Ta", "Co", "Co", "Co", "Co", "Co", "Co", "Co", "Co", "Co", "Co", "Co", "Co", "Co", "Co", "Co", "Co", "Co", "Co", "Co", "Co", "Co", "Co", "Co", "Co", "Co", "Co", "Co", "Co", "Co", "Co", "Co", "Co", "Co", "Co", "Co", "Co", "Co", "Co", "Co", "Co", "Co", "Co", "Co", "Co", "Co", "Co", "Co", "Co", "Co", "Co", "Co", "Co", "Co", "Co", "Co", "Co", "Co", "Co", "Co", "Co", "Co", "Co", "Co", "Co", "Co", "Co", "Co", "Co", "Co", "Co", "Co", "Co", "Co", "Co", "Co", "Co", "Co", "Co", "Co", "Co", "Co", "Co", "Co", "Co", "Co"], "cell": [[7.0276, 0.0, 0.0], [0.0, 7.857096, 0.0], [-1.7569, -0.78571, 17.805987]], "positions": [[1.753188, 3.251549, 14.067429], [3.60955, 4.6624, 14.525168], [1.753017, 6.250733, 15.38463], [1.753522, 3.876881, 16.34551], [3.553776, 5.459134, 17.075285], [5.266802, -0.784651, 17.862387], [1.751625, 1.570147, 0.856983], [3.50993, 3.123237, 1.552611], [3.510218, 0.81632, 2.407867], [1.753896, 2.384581, 3.258406], [3.510855, 3.937987, 3.781687], [1.753161, 5.574286, 12.879535], [1.754013, 3.119096, 11.881441], [3.503759, 4.67841, 11.330226], [3.514975, 2.31688, 10.490828], [1.752756, 3.937283, 9.656272], [1.753226, 1.57182, 8.911255], [3.511085, 3.127705, 8.179007], [1.754021, 4.757433, 7.334703], [1.754824, 2.394161, 6.478495], [3.509501, 3.948401, 5.960902], [3.510692, 1.547551, 4.870997], [3.633686, 7.132605, 14.012158], [5.267276, 0.80546, 14.705014], [3.487784, 2.336462, 15.469525], [3.544461, 0.042446, 16.325584], [5.266964, 1.580568, 17.049476], [-0.008387, 3.128404, 17.84389], [3.509912, 5.504238, 0.831934], [5.267192, 7.055111, 1.57023], [5.261953, 4.739288, 2.39316], [3.510259, 6.313962, 3.253215], [5.271488, 0.010911, 3.78769], [3.520238, 1.6213, 12.976444], [3.482814, 7.055666, 11.846771], [5.2665, 0.748418, 11.359248], [5.267049, 6.252752, 10.494219], [3.513842, 0.018477, 9.637377], [3.513764, 5.501469, 8.906016], [5.26761, 7.056314, 8.172683], [3.510282, 0.829355, 7.330685], [3.509809, 6.320656, 6.473039], [5.265697, 0.021354, 5.96201], [5.266226, 5.473949, 4.863973], [5.266744, 3.062301, 14.058913], [-0.10357, 4.661695, 14.524149], [5.267205, 6.251917, 15.508099], [5.266743, 3.920343, 16.289964], [-0.047515, 5.458466, 17.074014], [1.75362, -0.787878, 17.897286], [5.268646, 1.570384, 0.856339], [-0.0035, 3.120409, 1.577558], [-0.003868, 0.815951, 2.404047], [5.266089, 2.384185, 3.257023], [-0.004782, 3.944186, 3.782489], [5.266624, 5.528797, 12.916958], [5.265937, 3.135339, 11.875505], [0.002437, 4.677375, 11.332904], [-0.008792, 2.31705, 10.491389], [5.267625, 3.947907, 9.645458], [5.267167, 1.57278, 8.908287], [-0.004287, 3.127241, 8.178219], [5.266754, 4.755856, 7.329893], [5.266329, 2.392504, 6.477167], [-0.002387, 3.948649, 5.962809], [-0.003676, 1.553185, 4.868449], [-0.127495, 7.133201, 14.011325], [1.752707, 0.845562, 14.519077], [0.018573, 2.337249, 15.469733], [-0.037948, 0.042571, 16.326104], [1.753133, 1.515996, 17.02847], [3.514726, 3.128539, 17.843544], [-0.003602, 5.492611, 0.860691], [1.753065, 7.054857, 1.568304], [1.758067, 4.739318, 2.394445], [-0.003927, 6.312086, 3.251932], [1.748679, 0.009241, 3.785765], [-0.014282, 1.62191, 12.975915], [0.02327, 7.05544, 11.845678], [1.753263, 0.770106, 11.344858], [1.753291, 6.246839, 10.450076], [-0.007434, 0.019697, 9.636997], [-0.006928, 5.501259, 8.905726], [1.752927, 7.062618, 8.164851], [-0.003477, 0.829948, 7.327562], [-0.002593, 6.320543, 6.471049], [1.754905, 0.024845, 5.958288], [1.754574, 5.471849, 4.864897]]}}, {"cell": "clean Σ5(310) tilt boundary", "dft_version": "0.2.0", "k_mesh": [5, 4, 2], "energy_eV": -492618.604804432, "stress_GPa": [[0.0488, 0.0481, -0.0132], [0.0481, 1.1617, 0.0395], [-0.0132, 0.0395, 0.5342]], "total_site_moment_bohr_magnetons": 187.54, "start_made_by": "relaxation in the learned potential PET-OMat", "start_angstrom": {"symbols": ["Co", "Co", "Co", "Co", "Co", "Co", "Co", "Co", "Co", "Co", "Co", "Co", "Co", "Co", "Co", "Co", "Co", "Co", "Co", "Co", "Co", "Co", "Co", "Co", "Co", "Co", "Co", "Co", "Co", "Co", "Co", "Co", "Co", "Co", "Co", "Co", "Co", "Co", "Co", "Co", "Co", "Co", "Co", "Co", "Co", "Co", "Co", "Co", "Co", "Co", "Co", "Co", "Co", "Co", "Co", "Co", "Co", "Co", "Co", "Co", "Co", "Co", "Co", "Co", "Co", "Co", "Co", "Co", "Co", "Co", "Co", "Co", "Co", "Co", "Co", "Co", "Co", "Co", "Co", "Co", "Co", "Co", "Co", "Co", "Co", "Co", "Co", "Co", "Co", "Co", "Co", "Co", "Co", "Co", "Co", "Co"], "cell": [[3.5138, 5.555806, 0.0], [-7.0276, 5.555806, 0.0], [0.0, 1.111161, 18.178242]], "positions": [[-2.636704, 10.810594, 14.196378], [-0.879789, 6.961, 14.578898], [-2.636742, 8.63243, 15.111154], [-4.393464, 4.709042, 15.663759], [-6.150515, 6.427801, 16.287619], [-0.879741, 8.071929, 16.793511], [-2.636578, 9.732866, 17.362056], [-4.393451, 5.840292, 17.896879], [-2.637217, 6.413641, 0.308053], [-0.88029, 8.076872, 0.842876], [-2.637127, 9.737809, 1.411421], [-0.880153, 5.826131, 1.917313], [-2.637203, 7.544891, 2.541173], [-0.880126, 9.177308, 3.093778], [-6.150879, 5.292933, 3.626034], [-0.880163, 6.999144, 4.008554], [-2.636998, 7.456499, 13.091003], [-0.879883, 9.191153, 13.092301], [-2.636728, 10.813626, 11.986656], [-0.880039, 6.962441, 11.600728], [-2.63668, 8.631593, 11.071899], [-4.393859, 4.705992, 10.527777], [-2.637061, 6.431985, 9.886999], [-0.880114, 8.075699, 9.394376], [-2.636754, 9.734039, 8.810556], [-4.393606, 5.821948, 8.317933], [-2.636809, 7.547941, 7.677155], [-0.880188, 9.178145, 7.133033], [-6.150629, 5.291491, 6.604204], [-0.88014, 6.996112, 6.218275], [-2.636985, 8.618585, 5.112631], [-4.39367, 4.797433, 5.113929], [0.877096, 5.254789, 14.196378], [-4.393589, 6.961, 14.578898], [0.877058, 3.076624, 15.111154], [-4.393464, 10.264847, 15.663759], [0.877085, 6.427801, 16.287619], [-4.393541, 8.071929, 16.793511], [0.877222, 4.177061, 17.362056], [2.634149, 5.840292, 17.896879], [-6.151017, 6.413641, 0.308053], [-4.39409, 8.076872, 0.842876], [0.876673, 4.182003, 1.411421], [-4.393953, 5.826131, 1.917313], [0.876597, 1.989085, 2.541173], [-4.393926, 9.177308, 3.093778], [0.876721, 5.292933, 3.626034], [-4.393963, 6.999144, 4.008554], [-6.150798, 7.456499, 13.091003], [-4.393683, 9.191153, 13.092301], [0.877072, 5.257821, 11.986656], [-4.393839, 6.962441, 11.600728], [0.87712, 3.075787, 11.071899], [-4.393859, 10.261798, 10.527777], [-6.150861, 6.431985, 9.886999], [-4.393914, 8.075699, 9.394376], [0.877046, 4.178233, 8.810556], [2.633994, 5.821948, 8.317933], [0.876991, 1.992135, 7.677155], [-4.393988, 9.178145, 7.133033], [0.876971, 5.291491, 6.604204], [-4.39394, 6.996112, 6.218275], [0.876815, 3.062779, 5.112631], [2.63393, 4.797433, 5.113929], [-2.636704, 5.254789, 14.196378], [2.634011, 6.961, 14.578898], [-2.636742, 3.076624, 15.111154], [-0.879664, 4.709042, 15.663759], [-2.636715, 6.427801, 16.287619], [-0.879741, 2.516124, 16.793511], [-2.636578, 4.177061, 17.362056], [-0.879651, 5.840292, 17.896879], [0.876583, 6.413641, 0.308053], [-0.88029, 2.521066, 0.842876], [-2.637127, 4.182003, 1.411421], [2.633647, 5.826131, 1.917313], [0.876597, 7.544891, 2.541173], [-0.880126, 3.621503, 3.093778], [-2.637079, 5.292933, 3.626034], [-0.880163, 1.443338, 4.008554], [0.876802, 7.456499, 13.091003], [-0.879883, 3.635347, 13.092301], [-2.636728, 5.257821, 11.986656], [2.633761, 6.962441, 11.600728], [-2.63668, 3.075787, 11.071899], [-0.880059, 4.705992, 10.527777], [0.876739, 6.431985, 9.886999], [-0.880114, 2.519893, 9.394376], [-2.636754, 4.178233, 8.810556], [-0.879806, 5.821948, 8.317933], [0.876991, 7.547941, 7.677155], [-0.880188, 3.62234, 7.133033], [-2.636829, 5.291491, 6.604204], [-0.88014, 1.440306, 6.218275], [-2.636985, 3.062779, 5.112631], [-0.87987, 4.797433, 5.113929]]}, "relaxed_by_dft_angstrom": {"symbols": ["Co", "Co", "Co", "Co", "Co", "Co", "Co", "Co", "Co", "Co", "Co", "Co", "Co", "Co", "Co", "Co", "Co", "Co", "Co", "Co", "Co", "Co", "Co", "Co", "Co", "Co", "Co", "Co", "Co", "Co", "Co", "Co", "Co", "Co", "Co", "Co", "Co", "Co", "Co", "Co", "Co", "Co", "Co", "Co", "Co", "Co", "Co", "Co", "Co", "Co", "Co", "Co", "Co", "Co", "Co", "Co", "Co", "Co", "Co", "Co", "Co", "Co", "Co", "Co", "Co", "Co", "Co", "Co", "Co", "Co", "Co", "Co", "Co", "Co", "Co", "Co", "Co", "Co", "Co", "Co", "Co", "Co", "Co", "Co", "Co", "Co", "Co", "Co", "Co", "Co", "Co", "Co", "Co", "Co", "Co", "Co"], "cell": [[3.5138, 5.555806, 0.0], [-7.0276, 5.555806, 0.0], [0.0, 1.111161, 18.178242]], "positions": [[-2.636446, 10.809522, 14.195969], [-0.879503, 6.940236, 14.581838], [-2.636291, 8.62345, 15.123669], [-4.393398, 4.700156, 15.673595], [-6.150312, 6.422511, 16.290955], [-0.879608, 8.066246, 16.784538], [-2.636683, 9.733011, 17.356532], [-4.393758, 5.841734, 17.901857], [-2.63691, 6.412199, 0.303075], [-0.880185, 8.076727, 0.8484], [-2.63726, 9.743492, 1.420394], [-0.880355, 5.831422, 1.913977], [-2.63727, 7.553777, 2.531337], [-0.880577, 9.186288, 3.081263], [-6.151165, 5.313697, 3.623094], [-0.880422, 7.000217, 4.008963], [-2.636435, 7.434305, 13.09108], [-0.879287, 9.23445, 13.08801], [-2.636367, 10.818494, 11.985196], [-0.879501, 6.948737, 11.59576], [-2.636293, 8.628003, 11.05985], [-4.393476, 4.69969, 10.51775], [-2.636699, 6.430099, 9.886192], [-0.87992, 8.073597, 9.393431], [-2.636948, 9.736141, 8.811501], [-4.393969, 5.823833, 8.31874], [-2.637192, 7.554242, 7.687182], [-0.880575, 9.181736, 7.145081], [-6.151167, 5.305195, 6.609172], [-0.8805, 6.991244, 6.219736], [-2.637581, 8.575288, 5.116922], [-4.394232, 4.819628, 5.113852], [0.877354, 5.253716, 14.195969], [-4.393303, 6.940236, 14.581838], [0.877509, 3.067644, 15.123669], [-4.393398, 10.255962, 15.673595], [0.877288, 6.422511, 16.290955], [-4.393408, 8.066246, 16.784538], [0.877117, 4.177205, 17.356532], [2.633842, 5.841734, 17.901857], [-6.15071, 6.412199, 0.303075], [-4.393985, 8.076727, 0.8484], [0.87654, 4.187686, 1.420394], [-4.394155, 5.831422, 1.913977], [0.87653, 1.997971, 2.531337], [-4.394377, 9.186288, 3.081263], [0.876435, 5.313697, 3.623094], [-4.394222, 7.000217, 4.008963], [-6.150235, 7.434305, 13.09108], [-4.393087, 9.23445, 13.08801], [0.877433, 5.262688, 11.985196], [-4.393301, 6.948737, 11.59576], [0.877507, 3.072197, 11.05985], [-4.393476, 10.255496, 10.51775], [-6.150499, 6.430099, 9.886192], [-4.39372, 8.073597, 9.393431], [0.876852, 4.180335, 8.811501], [2.633631, 5.823833, 8.31874], [0.876608, 1.998436, 7.687182], [-4.394375, 9.181736, 7.145081], [0.876433, 5.305195, 6.609172], [-4.3943, 6.991244, 6.219736], [0.876219, 3.019482, 5.116922], [2.633368, 4.819628, 5.113852], [-2.636446, 5.253716, 14.195969], [2.634297, 6.940236, 14.581838], [-2.636291, 3.067644, 15.123669], [-0.879598, 4.700156, 15.673595], [-2.636512, 6.422511, 16.290955], [-0.879608, 2.51044, 16.784538], [-2.636683, 4.177205, 17.356532], [-0.879958, 5.841734, 17.901857], [0.87689, 6.412199, 0.303075], [-0.880185, 2.520921, 0.8484], [-2.63726, 4.187686, 1.420394], [2.633445, 5.831422, 1.913977], [0.87653, 7.553777, 2.531337], [-0.880577, 3.630482, 3.081263], [-2.637365, 5.313697, 3.623094], [-0.880422, 1.444411, 4.008963], [0.877365, 7.434305, 13.09108], [-0.879287, 3.678644, 13.08801], [-2.636367, 5.262688, 11.985196], [2.634299, 6.948737, 11.59576], [-2.636293, 3.072197, 11.05985], [-0.879676, 4.69969, 10.51775], [0.877101, 6.430099, 9.886192], [-0.87992, 2.517791, 9.393431], [-2.636948, 4.180335, 8.811501], [-0.880169, 5.823833, 8.31874], [0.876608, 7.554242, 7.687182], [-0.880575, 3.62593, 7.145081], [-2.637367, 5.305195, 6.609172], [-0.8805, 1.435438, 6.219736], [-2.637581, 3.019482, 5.116922], [-0.880432, 4.819628, 5.113852]]}}, {"cell": "Σ5(310) tilt boundary with one Ta", "site": "in place of one Co, 0.0 Å from site 2, 14 neighbours at 2.55–2.80 Å and the next at 3.47, -0.4 µB", "energy_from_the_grain_eV": -1.138, "dft_version": "0.2.0", "k_mesh": [5, 4, 2], "energy_eV": -497432.040805464, "stress_GPa": [[-0.7371, 0.041, -0.0138], [0.041, 0.2262, -0.0041], [-0.0138, -0.0041, -0.4364]], "total_site_moment_bohr_magnetons": 183.48, "start_made_by": "relaxation in the learned potential PET-OMat", "start_angstrom": {"symbols": ["Co", "Co", "Co", "Co", "Co", "Co", "Co", "Co", "Co", "Co", "Co", "Co", "Co", "Co", "Co", "Co", "Co", "Co", "Co", "Co", "Co", "Co", "Co", "Co", "Co", "Co", "Co", "Co", "Co", "Co", "Co", "Co", "Co", "Co", "Co", "Co", "Co", "Co", "Co", "Co", "Co", "Co", "Co", "Co", "Co", "Co", "Co", "Co", "Co", "Co", "Co", "Co", "Co", "Co", "Co", "Co", "Co", "Co", "Co", "Co", "Co", "Co", "Co", "Co", "Co", "Co", "Co", "Co", "Co", "Co", "Co", "Co", "Co", "Co", "Co", "Co", "Co", "Co", "Co", "Co", "Co", "Ta", "Co", "Co", "Co", "Co", "Co", "Co", "Co", "Co", "Co", "Co", "Co", "Co", "Co", "Co"], "cell": [[3.5138, 5.555806, 0.0], [-7.0276, 5.555806, 0.0], [0.0, 1.111161, 18.178242]], "positions": [[-2.628165, 10.797274, 14.204604], [-0.886501, 6.894213, 14.565572], [-2.625097, 8.611692, 15.139665], [-4.411179, 4.700701, 15.718587], [-6.143321, 6.423122, 16.314244], [-0.883739, 8.055086, 16.794404], [-2.63401, 9.730084, 17.385393], [-4.392996, 5.844066, 17.92713], [-2.635338, 6.412453, 0.324023], [-0.878254, 8.076348, 0.860509], [-2.636404, 9.74911, 1.434365], [-0.877962, 5.834891, 1.925897], [-2.635524, 7.560689, 2.539915], [-0.879583, 9.192468, 3.089012], [-6.150504, 5.322314, 3.631544], [-0.879441, 7.007163, 4.012661], [-2.660043, 7.446189, 13.095676], [-0.857588, 9.205334, 13.093669], [-2.627282, 10.806609, 11.98764], [-0.886125, 6.906029, 11.619365], [-2.62462, 8.617259, 11.053643], [-4.411172, 4.701628, 10.483428], [-2.636719, 6.43095, 9.869769], [-0.884271, 8.064783, 9.393319], [-2.63311, 9.737378, 8.792833], [-4.39208, 5.828974, 8.302458], [-2.635086, 7.55905, 7.672991], [-0.876961, 9.18488, 7.14173], [-6.151709, 5.314244, 6.602854], [-0.873451, 6.99768, 6.218525], [-2.636421, 8.58189, 5.119796], [-4.393904, 4.82694, 5.115707], [0.947804, 5.276449, 14.220122], [-4.408069, 6.956914, 14.618992], [0.904765, 3.075468, 15.158917], [-4.365565, 10.253778, 15.715086], [0.873042, 6.42203, 16.312642], [-4.387195, 8.066285, 16.811872], [0.878082, 4.182202, 17.371113], [2.636103, 5.848873, 17.918865], [-6.151271, 6.41841, 0.317172], [-4.39417, 8.082414, 0.865187], [0.878737, 4.192502, 1.432491], [-4.394743, 5.837509, 1.92715], [0.876631, 2.005531, 2.541727], [-4.392757, 9.193034, 3.089507], [0.876197, 5.320817, 3.629281], [-4.39222, 7.008299, 4.012186], [-6.142716, 7.403001, 13.094862], [-4.421168, 9.232655, 13.094043], [0.947059, 5.285603, 11.970083], [-4.407574, 6.967002, 11.566423], [0.904568, 3.081414, 11.034609], [-4.364666, 10.254063, 10.487682], [-6.142736, 6.433376, 9.873103], [-4.386568, 8.077026, 9.375387], [0.878358, 4.189077, 8.808365], [2.636182, 5.833788, 8.312753], [0.875598, 2.008332, 7.683919], [-4.394007, 9.189971, 7.138184], [0.878367, 5.312239, 6.605786], [-4.396524, 7.000887, 6.217293], [0.876963, 3.026191, 5.116624], [2.63294, 4.828849, 5.113967], [-2.709959, 5.280144, 14.215419], [2.657411, 6.934103, 14.634822], [-2.671631, 3.061076, 15.148807], [-0.88582, 4.717331, 15.702081], [-2.637149, 6.420354, 16.316373], [-0.879549, 2.520487, 16.789933], [-2.638658, 4.177535, 17.36987], [-0.881104, 5.841615, 17.922355], [0.878629, 6.415801, 0.315903], [-0.88006, 2.524439, 0.860455], [-2.637284, 4.190129, 1.433674], [2.634227, 5.836938, 1.925833], [0.876981, 7.55925, 2.540072], [-0.87982, 3.636697, 3.087454], [-2.63656, 5.321028, 3.63021], [-0.880186, 1.452661, 4.01306], [0.894977, 7.404496, 13.095221], [-0.876595, 3.786416, 13.094211], [-2.707907, 5.290564, 11.974031], [2.656817, 6.943927, 11.55151], [-2.670925, 3.067284, 11.044822], [-0.885617, 4.71884, 10.500735], [0.872346, 6.432442, 9.874726], [-0.879629, 2.53163, 9.3984], [-2.638367, 4.184799, 8.808715], [-0.881439, 5.825709, 8.306678], [0.8795, 7.561886, 7.685866], [-0.880004, 3.632701, 7.143157], [-2.637237, 5.311473, 6.60213], [-0.88014, 1.4436, 6.219533], [-2.636241, 3.02582, 5.117267], [-0.87891, 4.82616, 5.115871]]}, "relaxed_by_dft_angstrom": {"symbols": ["Co", "Co", "Co", "Co", "Co", "Co", "Co", "Co", "Co", "Co", "Co", "Co", "Co", "Co", "Co", "Co", "Co", "Co", "Co", "Co", "Co", "Co", "Co", "Co", "Co", "Co", "Co", "Co", "Co", "Co", "Co", "Co", "Co", "Co", "Co", "Co", "Co", "Co", "Co", "Co", "Co", "Co", "Co", "Co", "Co", "Co", "Co", "Co", "Co", "Co", "Co", "Co", "Co", "Co", "Co", "Co", "Co", "Co", "Co", "Co", "Co", "Co", "Co", "Co", "Co", "Co", "Co", "Co", "Co", "Co", "Co", "Co", "Co", "Co", "Co", "Co", "Co", "Co", "Co", "Co", "Co", "Ta", "Co", "Co", "Co", "Co", "Co", "Co", "Co", "Co", "Co", "Co", "Co", "Co", "Co", "Co"], "cell": [[3.5138, 5.555806, 0.0], [-7.0276, 5.555806, 0.0], [0.0, 1.111161, 18.178242]], "positions": [[-2.624514, 10.793634, 14.205109], [-0.889885, 6.917262, 14.572838], [-2.627244, 8.618332, 15.151139], [-4.405054, 4.698881, 15.713737], [-6.142268, 6.420416, 16.315724], [-0.884066, 8.058783, 16.803707], [-2.633259, 9.731374, 17.388187], [-4.391413, 5.842886, 17.925624], [-2.634633, 6.413346, 0.325171], [-0.876714, 8.077906, 0.863012], [-2.636644, 9.747743, 1.436007], [-0.877035, 5.833941, 1.926727], [-2.634653, 7.558605, 2.541462], [-0.880099, 9.193005, 3.090926], [-6.149796, 5.320762, 3.631023], [-0.879137, 7.007465, 4.012686], [-2.671866, 7.467085, 13.095882], [-0.840079, 9.212136, 13.092958], [-2.624426, 10.802797, 11.985516], [-0.889072, 6.926001, 11.616117], [-2.626754, 8.623163, 11.041539], [-4.405087, 4.698167, 10.486534], [-2.637446, 6.429426, 9.870051], [-0.884553, 8.067754, 9.384371], [-2.633409, 9.738167, 8.788306], [-4.390325, 5.828816, 8.303634], [-2.633631, 7.558706, 7.67101], [-0.875868, 9.188215, 7.14012], [-6.151998, 5.313109, 6.60164], [-0.871672, 7.000824, 6.218036], [-2.635008, 8.582973, 5.119822], [-4.393208, 4.831108, 5.115644], [0.94481, 5.278089, 14.218862], [-4.405176, 6.967338, 14.626407], [0.90152, 3.076148, 15.157311], [-4.37189, 10.252343, 15.713971], [0.874033, 6.421818, 16.307306], [-4.387497, 8.066843, 16.820824], [0.876515, 4.181237, 17.3718], [2.635493, 5.847055, 17.918376], [-6.152496, 6.417309, 0.31956], [-4.394761, 8.081898, 0.866753], [0.877413, 4.190253, 1.433265], [-4.394632, 5.836011, 1.927696], [0.876435, 2.003296, 2.544125], [-4.392929, 9.192433, 3.090285], [0.876166, 5.317167, 3.627344], [-4.390775, 7.009234, 4.011911], [-6.12296, 7.400024, 13.095274], [-4.430134, 9.239171, 13.091552], [0.943047, 5.284755, 11.971008], [-4.404556, 6.975211, 11.560172], [0.899452, 3.079842, 11.035418], [-4.371641, 10.249921, 10.487455], [-6.143175, 6.429058, 9.87125], [-4.387469, 8.074501, 9.366464], [0.875901, 4.186464, 8.807565], [2.634048, 5.831665, 8.311823], [0.873491, 2.007341, 7.679989], [-4.394347, 9.189864, 7.135871], [0.878593, 5.308928, 6.607757], [-4.397924, 7.001971, 6.216868], [0.875475, 3.025896, 5.112165], [2.632526, 4.830458, 5.112916], [-2.711934, 5.293506, 14.211967], [2.660597, 6.926541, 14.628167], [-2.668108, 3.063554, 15.149509], [-0.886459, 4.725508, 15.693316], [-2.638425, 6.420727, 16.317081], [-0.878738, 2.519641, 16.793092], [-2.636782, 4.176863, 17.372863], [-0.880688, 5.842039, 17.919953], [0.87946, 6.412759, 0.3164], [-0.879907, 2.523744, 0.863205], [-2.635558, 4.190743, 1.433934], [2.63371, 5.835608, 1.925308], [0.876723, 7.558271, 2.541152], [-0.879464, 3.635046, 3.091331], [-2.635422, 5.317495, 3.631007], [-0.882521, 1.451284, 4.012058], [0.889082, 7.399836, 13.096576], [-0.881669, 3.706363, 13.097763], [-2.710615, 5.302137, 11.979014], [2.659248, 6.932096, 11.561367], [-2.666664, 3.06863, 11.042991], [-0.887495, 4.727069, 10.50587], [0.872993, 6.430041, 9.880182], [-0.879304, 2.52871, 9.395395], [-2.636881, 4.183909, 8.805557], [-0.881093, 5.82667, 8.308012], [0.879198, 7.559408, 7.684567], [-0.882304, 3.632533, 7.140146], [-2.635592, 5.313834, 6.603497], [-0.882534, 1.443993, 6.218388], [-2.636134, 3.027311, 5.115989], [-0.877478, 4.830616, 5.116257]]}}, {"cell": "clean Σ5(100) twist boundary", "dft_version": "0.2.0", "k_mesh": [4, 4, 2], "energy_eV": -513145.8008726877, "stress_GPa": [[2.1205, -0.0032, 0.052], [-0.0032, 2.1253, -0.1039], [0.052, -0.1039, 0.7762]], "total_site_moment_bohr_magnetons": 195.7, "start_made_by": "relaxation in the learned potential PET-OMat", "start_angstrom": {"symbols": ["Co", "Co", "Co", "Co", "Co", "Co", "Co", "Co", "Co", "Co", "Co", "Co", "Co", "Co", "Co", "Co", "Co", "Co", "Co", "Co", "Co", "Co", "Co", "Co", "Co", "Co", "Co", "Co", "Co", "Co", "Co", "Co", "Co", "Co", "Co", "Co", "Co", "Co", "Co", "Co", "Co", "Co", "Co", "Co", "Co", "Co", "Co", "Co", "Co", "Co", "Co", "Co", "Co", "Co", "Co", "Co", "Co", "Co", "Co", "Co", "Co", "Co", "Co", "Co", "Co", "Co", "Co", "Co", "Co", "Co", "Co", "Co", "Co", "Co", "Co", "Co", "Co", "Co", "Co", "Co", "Co", "Co", "Co", "Co", "Co", "Co", "Co", "Co", "Co", "Co", "Co", "Co", "Co", "Co", "Co", "Co", "Co", "Co", "Co", "Co"], "cell": [[7.453895, -2.484632, 0.0], [2.484632, 7.453895, 0.0], [0.041411, -0.082821, 18.012229]], "positions": [[7.555285, 2.411191, 14.566749], [2.457577, 2.412761, 14.564645], [2.53662, 4.83325, 14.547994], [4.999454, 2.428413, 14.39701], [7.508661, -0.006897, 14.579157], [8.761604, 3.664341, 16.238944], [3.777966, 3.635213, 16.248772], [6.243269, 1.19243, 16.242713], [1.264661, 1.160509, 16.253542], [1.291151, 3.660859, 16.351185], [2.486001, 7.464932, 0.010518], [7.440442, 0.000803, 0.009139], [7.444361, 2.511895, 0.010707], [2.500426, 2.479785, 0.010321], [2.503322, 4.995065, 0.011922], [1.223394, 1.243916, 1.786878], [1.245772, 3.738006, 1.681547], [8.720062, 3.747938, 1.788441], [3.739682, 3.717143, 1.787354], [6.204811, 1.275381, 1.787699], [2.422438, 2.496818, 3.469056], [2.486878, 4.914631, 3.468794], [2.488417, 7.46432, 3.637353], [7.458682, 0.075435, 3.467399], [7.521989, 2.493816, 3.467871], [2.769241, 5.7717, 12.472725], [7.165768, -0.792041, 12.474829], [6.664953, 2.788164, 12.49148], [8.703415, 1.23207, 12.642464], [3.291428, 2.215989, 12.460317], [6.980185, 1.015601, 10.80053], [1.482067, 2.015431, 10.790702], [8.460918, 2.968712, 10.796761], [2.963584, 3.974241, 10.785932], [7.464391, -2.47404, 10.688289], [8.698516, 1.25148, 9.016727], [3.215246, 2.239615, 9.018106], [2.741839, 5.705359, 9.016538], [7.203685, -0.715155, 9.016925], [6.733015, 2.747258, 9.015323], [2.964139, 3.974005, 7.240367], [4.972838, 2.495453, 7.345698], [6.980726, 1.01503, 7.238804], [1.48323, 2.018467, 7.239891], [8.462793, 2.970995, 7.239546], [7.170519, -0.787765, 5.558189], [6.658802, 2.782363, 5.558451], [8.699477, 1.253781, 5.389892], [3.285895, 2.209428, 5.559846], [2.773953, 5.778308, 5.559375], [2.586021, -0.073441, 14.566749], [7.426841, 4.897393, 14.564645], [5.021252, -0.136013, 14.547994], [2.514822, 7.397676, 14.39701], [5.024029, 4.962367, 14.579157], [3.792341, 1.17971, 16.238944], [6.262598, -1.33405, 16.248772], [3.758637, 6.161694, 16.242713], [6.233924, 3.645141, 16.253542], [6.260415, 6.145491, 16.351185], [4.970633, 2.495669, 0.010518], [4.95581, 4.970066, 0.009139], [2.475097, 0.027263, 0.010707], [7.469689, 4.964416, 0.010321], [4.987954, 0.025801, 0.011922], [6.192657, 3.728548, 1.786878], [6.215035, 6.222638, 1.681547], [3.750799, 1.263307, 1.788441], [6.224313, -1.25212, 1.787354], [3.720179, 6.244645, 1.787699], [7.391701, 4.98145, 3.469056], [4.97151, -0.054632, 3.468794], [4.973049, 2.495057, 3.637353], [4.97405, 5.044698, 3.467399], [2.552725, 0.009185, 3.467871], [5.253872, 0.802436, 12.472725], [4.681136, 4.177223, 12.474829], [1.69569, 0.303532, 12.49148], [3.734152, -1.252562, 12.642464], [8.260691, 4.700621, 12.460317], [4.495553, 5.984865, 10.80053], [6.451331, 4.500063, 10.790702], [3.491655, 0.48408, 10.796761], [5.448216, -0.995022, 10.785932], [4.979759, 2.495223, 10.688289], [3.729253, -1.233151, 9.016727], [8.184509, 4.724247, 9.018106], [5.226471, 0.736095, 9.016538], [4.719053, 4.254109, 9.016925], [1.763752, 0.262626, 9.015323], [5.448771, -0.995259, 7.240367], [7.45747, -2.473811, 7.345698], [4.496095, 5.984294, 7.238804], [6.452494, 4.503098, 7.239891], [3.49353, 0.486364, 7.239546], [4.685887, 4.181498, 5.558189], [1.689539, 0.297731, 5.558451], [3.730213, -1.230851, 5.389892], [8.255159, 4.69406, 5.559846], [5.258585, 0.809045, 5.559375]]}, "relaxed_by_dft_angstrom": {"symbols": ["Co", "Co", "Co", "Co", "Co", "Co", "Co", "Co", "Co", "Co", "Co", "Co", "Co", "Co", "Co", "Co", "Co", "Co", "Co", "Co", "Co", "Co", "Co", "Co", "Co", "Co", "Co", "Co", "Co", "Co", "Co", "Co", "Co", "Co", "Co", "Co", "Co", "Co", "Co", "Co", "Co", "Co", "Co", "Co", "Co", "Co", "Co", "Co", "Co", "Co", "Co", "Co", "Co", "Co", "Co", "Co", "Co", "Co", "Co", "Co", "Co", "Co", "Co", "Co", "Co", "Co", "Co", "Co", "Co", "Co", "Co", "Co", "Co", "Co", "Co", "Co", "Co", "Co", "Co", "Co", "Co", "Co", "Co", "Co", "Co", "Co", "Co", "Co", "Co", "Co", "Co", "Co", "Co", "Co", "Co", "Co", "Co", "Co", "Co", "Co"], "cell": [[7.453895, -2.484632, 0.0], [2.484632, 7.453895, 0.0], [0.041411, -0.082821, 18.012229]], "positions": [[7.574829, 2.418711, 14.557733], [2.432145, 2.408647, 14.555177], [2.541164, 4.8124, 14.54188], [4.997622, 2.438359, 14.390403], [7.501468, 0.018266, 14.568661], [8.760157, 3.667073, 16.238679], [3.775393, 3.638, 16.252567], [6.242209, 1.196888, 16.241998], [1.262055, 1.164891, 16.256473], [1.288668, 3.663792, 16.35432], [2.48478, 7.466717, 0.010639], [7.432556, 0.006865, 0.010212], [7.447611, 2.520779, 0.010316], [2.496038, 2.474037, 0.010935], [2.510206, 4.99364, 0.011153], [1.222444, 1.245851, 1.785334], [1.245297, 3.739597, 1.678866], [8.720533, 3.748169, 1.787261], [3.738557, 3.717602, 1.785328], [6.205424, 1.27712, 1.787202], [2.399749, 2.491655, 3.476951], [2.492056, 4.89271, 3.477289], [2.486952, 7.46588, 3.64385], [7.45224, 0.099365, 3.477366], [7.544876, 2.500732, 3.477572], [2.786984, 5.782823, 12.481741], [7.147217, -0.809918, 12.484297], [6.650999, 2.804309, 12.497594], [8.710272, 1.224636, 12.649071], [3.307243, 2.195138, 12.470813], [6.981502, 1.012804, 10.800795], [1.482753, 2.0117, 10.786907], [8.463848, 2.965188, 10.797476], [2.965526, 3.969527, 10.783001], [7.465246, -2.477787, 10.685154], [8.699212, 1.249433, 9.016606], [3.215365, 2.22967, 9.017033], [2.750897, 5.702629, 9.016929], [7.196454, -0.715217, 9.016311], [6.736006, 2.75362, 9.016092], [2.965117, 3.972084, 7.241911], [4.973826, 2.494118, 7.348379], [6.981194, 1.015268, 7.239984], [1.482923, 2.017292, 7.241917], [8.464552, 2.970443, 7.240043], [7.152775, -0.802818, 5.550295], [6.644372, 2.799658, 5.549956], [8.699845, 1.251672, 5.383395], [3.301175, 2.189917, 5.549879], [2.793218, 5.792469, 5.549673], [2.605566, -0.06592, 14.557733], [7.401409, 4.893279, 14.555177], [5.025795, -0.156864, 14.54188], [2.51299, 7.407622, 14.390403], [5.016837, 4.987529, 14.568661], [3.790894, 1.182442, 16.238679], [6.260024, -1.331263, 16.252567], [3.757577, 6.166151, 16.241998], [6.231318, 3.649522, 16.256473], [6.257931, 6.148423, 16.35432], [4.969412, 2.497453, 0.010639], [4.947925, 4.976129, 0.010212], [2.478348, 0.036147, 0.010316], [7.465301, 4.958669, 0.010935], [4.994838, 0.024376, 0.011153], [6.191707, 3.730483, 1.785334], [6.21456, 6.224229, 1.678866], [3.751269, 1.263538, 1.787261], [6.223189, -1.251661, 1.785328], [3.720792, 6.246383, 1.787202], [7.369012, 4.976286, 3.476951], [4.976688, -0.076554, 3.477289], [4.971583, 2.496616, 3.64385], [4.967609, 5.068629, 3.477366], [2.575613, 0.016101, 3.477572], [5.271616, 0.813559, 12.481741], [4.662586, 4.159346, 12.484297], [1.681735, 0.319677, 12.497594], [3.741009, -1.259995, 12.649071], [8.276506, 4.679769, 12.470813], [4.49687, 5.982068, 10.800795], [6.452016, 4.496331, 10.786907], [3.494584, 0.480557, 10.797476], [5.450158, -0.999736, 10.783001], [4.980614, 2.491477, 10.685154], [3.729948, -1.235199, 9.016606], [8.184628, 4.714302, 9.017033], [5.235528, 0.733366, 9.016929], [4.711823, 4.254047, 9.016311], [1.766742, 0.268989, 9.016092], [5.449749, -0.99718, 7.241911], [7.458458, -2.475146, 7.348379], [4.496562, 5.984532, 7.239984], [6.452186, 4.501924, 7.241917], [3.495288, 0.485811, 7.240043], [4.668143, 4.166445, 5.550295], [1.675108, 0.315026, 5.549956], [3.730581, -1.232959, 5.383395], [8.270438, 4.674549, 5.549879], [5.27785, 0.823206, 5.549673]]}}, {"cell": "Σ5(100) twist boundary with one Ta", "site": "in place of one Co, with the grains slid, 12 neighbours at 2.62–2.69 Å and the next at 3.35, -0.4 µB", "energy_from_the_grain_eV": -0.598, "dft_version": "0.2.0", "k_mesh": [4, 4, 2], "energy_eV": -517958.68492665817, "stress_GPa": [[1.2623, -0.0042, 0.0515], [-0.0042, 1.2708, -0.0992], [0.0515, -0.0992, -0.5621]], "total_site_moment_bohr_magnetons": 192.03, "start_made_by": "relaxation in the learned potential PET-OMat", "start_angstrom": {"symbols": ["Co", "Co", "Co", "Co", "Co", "Co", "Co", "Co", "Co", "Co", "Co", "Co", "Co", "Co", "Co", "Co", "Co", "Co", "Co", "Co", "Co", "Co", "Co", "Co", "Co", "Co", "Co", "Co", "Co", "Co", "Co", "Co", "Co", "Co", "Co", "Co", "Co", "Co", "Co", "Co", "Co", "Co", "Co", "Co", "Co", "Co", "Co", "Co", "Co", "Co", "Co", "Co", "Co", "Co", "Co", "Co", "Co", "Co", "Co", "Co", "Co", "Co", "Co", "Co", "Co", "Co", "Co", "Co", "Co", "Co", "Co", "Co", "Co", "Co", "Co", "Co", "Co", "Co", "Co", "Co", "Co", "Co", "Co", "Co", "Co", "Co", "Co", "Co", "Co", "Co", "Co", "Co", "Co", "Co", "Co", "Co", "Co", "Co", "Co", "Ta"], "cell": [[7.453895, -2.484632, 0.0], [2.484632, 7.453895, 0.0], [0.041411, -0.082821, 18.012229]], "positions": [[7.029499, 2.106904, 14.542439], [1.993808, 2.179441, 14.394291], [2.048575, 4.695327, 14.580443], [4.574964, 2.173165, 14.564634], [6.921258, -0.293382, 14.557982], [8.226339, 3.432668, 16.241132], [3.251224, 3.39721, 16.257741], [5.763667, 0.934075, 16.35257], [0.808493, 0.941021, 16.240949], [0.792682, 3.391793, 16.252758], [1.98025, 7.237248, -0.002427], [6.962511, -0.24152, 0.011835], [6.975603, 2.270014, 0.011622], [1.984718, 2.243308, 0.00134], [1.980547, 4.725051, -0.005324], [0.768123, 1.007073, 1.765293], [0.76714, 3.473346, 1.771434], [8.203974, 3.513321, 1.764234], [3.209931, 3.492604, 1.761517], [5.719319, 1.008273, 1.718762], [1.968626, 2.243687, 3.628114], [2.013976, 4.762274, 3.468041], [2.040651, 7.200129, 3.465924], [6.932523, -0.231257, 3.438767], [7.001409, 2.234201, 3.437619], [3.255361, 5.96754, 12.665421], [7.745025, -0.529254, 12.479858], [7.226604, 3.058061, 12.489184], [9.1579, 1.440948, 12.494243], [3.70108, 2.522767, 12.512971], [7.437252, 1.244701, 10.798244], [2.000314, 2.248093, 10.708757], [8.973597, 3.254055, 10.825926], [3.471682, 4.253405, 10.812055], [7.966303, -2.250002, 10.8188], [9.195394, 1.530986, 9.043867], [3.741983, 2.498941, 9.036625], [3.241895, 5.975527, 9.044512], [7.692542, -0.492834, 9.040978], [7.222343, 2.995051, 9.040417], [3.438494, 4.263568, 7.26008], [5.473076, 2.758608, 7.313643], [7.469819, 1.257529, 7.314835], [1.992657, 2.250997, 7.363518], [8.97607, 3.290775, 7.257622], [7.829303, -0.600655, 5.534492], [7.301919, 3.155895, 5.531336], [9.063978, 1.473732, 5.547636], [3.605849, 2.589732, 5.529149], [3.251863, 5.993812, 5.3774], [2.061487, -0.376706, 14.545093], [6.962491, 4.663712, 14.39403], [4.534399, -0.272836, 14.577674], [2.08904, 7.144374, 14.56745], [4.438226, 4.674404, 14.56048], [3.262824, 0.94788, 16.24271], [5.73552, -1.566134, 16.258853], [3.279337, 5.903506, 16.347968], [5.77769, 3.419942, 16.241925], [5.767878, 5.876618, 16.25196], [4.464982, 2.263228, 0.01086], [4.478261, 4.722965, -0.001634], [2.010991, -0.214406, -0.001176], [6.954245, 4.727902, 0.001526], [4.469829, -0.244266, 0.008623], [5.735874, 3.512521, 1.77398], [5.715731, 5.956875, 1.762997], [3.214517, 1.027258, 1.772965], [5.695751, -1.496397, 1.770559], [3.234258, 5.97704, 1.670633], [6.937305, 4.728548, 3.627648], [4.463507, -0.236998, 3.435254], [4.495199, 2.26685, 3.433096], [4.41587, 4.773086, 3.471875], [1.996832, -0.281185, 3.471334], [5.73973, 0.998802, 12.657681], [5.261692, 4.436201, 12.482123], [2.26232, 0.57532, 12.492294], [4.192459, -1.042589, 12.491387], [8.668733, 5.011072, 12.515857], [4.951003, 6.212174, 10.810746], [6.969214, 4.733053, 10.708656], [4.00315, 0.767225, 10.813274], [5.958487, -0.717024, 10.80009], [5.479386, 2.72063, 10.805856], [4.219323, -0.970992, 9.039585], [8.728495, 4.976557, 9.041374], [5.726666, 1.006086, 9.028329], [5.190141, 4.483899, 9.044461], [2.246488, 0.492824, 9.044099], [5.969685, -0.742771, 7.315319], [8.002011, -2.248119, 7.259869], [4.948195, 6.181897, 7.259498], [6.961787, 4.735846, 7.363486], [3.970955, 0.761179, 7.311298], [5.235096, 4.341594, 5.547848], [2.359243, 0.561459, 5.545533], [4.123214, -1.119796, 5.53459], [8.684937, 5.101828, 5.541525], [5.737665, 1.023772, 5.366569]]}, "relaxed_by_dft_angstrom": {"symbols": ["Co", "Co", "Co", "Co", "Co", "Co", "Co", "Co", "Co", "Co", "Co", "Co", "Co", "Co", "Co", "Co", "Co", "Co", "Co", "Co", "Co", "Co", "Co", "Co", "Co", "Co", "Co", "Co", "Co", "Co", "Co", "Co", "Co", "Co", "Co", "Co", "Co", "Co", "Co", "Co", "Co", "Co", "Co", "Co", "Co", "Co", "Co", "Co", "Co", "Co", "Co", "Co", "Co", "Co", "Co", "Co", "Co", "Co", "Co", "Co", "Co", "Co", "Co", "Co", "Co", "Co", "Co", "Co", "Co", "Co", "Co", "Co", "Co", "Co", "Co", "Co", "Co", "Co", "Co", "Co", "Co", "Co", "Co", "Co", "Co", "Co", "Co", "Co", "Co", "Co", "Co", "Co", "Co", "Co", "Co", "Co", "Co", "Co", "Co", "Ta"], "cell": [[7.453895, -2.484632, 0.0], [2.484632, 7.453895, 0.0], [0.041411, -0.082821, 18.012229]], "positions": [[7.013396, 2.090317, 14.548137], [2.015248, 2.191639, 14.393287], [2.034318, 4.742575, 14.576143], [4.591037, 2.175866, 14.564889], [6.910747, -0.316339, 14.561423], [8.228678, 3.439325, 16.241717], [3.251081, 3.403779, 16.254293], [5.762251, 0.937018, 16.35091], [0.811099, 0.943146, 16.239196], [0.793697, 3.396888, 16.251577], [1.985898, 7.246198, -0.003719], [6.966485, -0.247529, 0.006617], [6.978773, 2.263619, 0.007296], [1.989924, 2.256043, 0.001092], [1.969687, 4.737931, -0.004275], [0.770357, 1.010174, 1.761842], [0.765521, 3.479519, 1.765955], [8.206293, 3.519601, 1.763083], [3.212031, 3.500487, 1.761952], [5.718293, 1.013338, 1.704013], [1.990909, 2.252657, 3.61895], [1.996509, 4.803086, 3.470208], [2.056077, 7.220416, 3.469548], [6.931238, -0.244326, 3.431674], [6.97501, 2.223168, 3.432776], [3.243612, 5.950111, 12.663219], [7.777203, -0.537366, 12.480624], [7.257487, 3.048305, 12.489352], [9.135704, 1.430461, 12.498767], [3.67312, 2.552966, 12.50751], [7.439127, 1.23802, 10.79879], [1.998669, 2.244612, 10.712446], [8.971561, 3.250013, 10.822734], [3.469539, 4.250652, 10.811524], [7.967294, -2.253783, 10.818004], [9.193534, 1.525763, 9.050302], [3.741, 2.505842, 9.042147], [3.233343, 5.970318, 9.044808], [7.700932, -0.503038, 9.044412], [7.223511, 2.982708, 9.043705], [3.452082, 4.259424, 7.264557], [5.465027, 2.752224, 7.320185], [7.468024, 1.25732, 7.32051], [1.991349, 2.246161, 7.358094], [8.974859, 3.269993, 7.263286], [7.854964, -0.617623, 5.526852], [7.338724, 3.141523, 5.528927], [9.037746, 1.452295, 5.546174], [3.581029, 2.623966, 5.529419], [3.236184, 5.976479, 5.366758], [2.047618, -0.396421, 14.549189], [6.984, 4.675937, 14.393189], [4.522808, -0.22851, 14.574538], [2.107945, 7.148844, 14.566344], [4.423968, 4.648841, 14.562466], [3.264322, 0.952985, 16.242094], [5.737183, -1.56049, 16.254836], [3.277905, 5.906276, 16.346399], [5.77894, 3.422963, 16.239742], [5.767824, 5.880093, 16.250842], [4.470331, 2.274443, 0.00605], [4.481784, 4.719111, -0.003148], [2.012105, -0.22111, -0.002492], [6.959143, 4.740513, 0.00116], [4.456851, -0.23171, 0.005699], [5.736933, 3.513479, 1.767148], [5.716132, 5.961034, 1.761009], [3.218487, 1.032341, 1.767873], [5.699374, -1.487307, 1.766796], [3.23378, 5.982547, 1.672851], [6.960676, 4.737252, 3.618855], [4.460935, -0.199906, 3.434184], [4.507668, 2.27029, 3.43453], [4.413508, 4.744845, 3.468304], [1.985966, -0.294153, 3.467866], [5.72877, 0.980637, 12.661726], [5.293502, 4.431286, 12.483856], [2.289239, 0.564727, 12.492688], [4.167274, -1.05293, 12.495058], [8.641244, 5.03828, 12.510814], [4.951497, 6.205525, 10.806647], [6.968177, 4.729241, 10.712458], [3.99961, 0.763933, 10.814809], [5.956038, -0.721316, 10.803601], [5.481084, 2.71837, 10.810431], [4.215248, -0.976209, 9.043101], [8.727485, 4.981328, 9.049433], [5.71794, 1.001026, 9.037808], [5.198923, 4.475261, 9.051417], [2.245398, 0.48073, 9.050883], [5.973936, -0.74609, 7.319795], [7.986547, -2.252359, 7.265313], [4.947911, 6.189395, 7.265657], [6.96086, 4.730645, 7.358445], [3.969692, 0.748594, 7.318797], [5.269803, 4.322376, 5.545875], [2.398834, 0.555644, 5.547953], [4.097975, -1.132509, 5.528049], [8.651575, 5.136824, 5.548673], [5.719307, 1.005325, 5.389987]]}}, {"cell": "Σ5(100) twist boundary with one Ta", "site": "in place of one Co, 0.1 Å from site 6, with like sites only 2.45 Å apart, 12 neighbours at 2.47–2.63 Å and the next at 3.42, -0.4 µB", "energy_from_the_grain_eV": -0.017, "dft_version": "0.2.0", "k_mesh": [4, 4, 2], "energy_eV": -517958.09612059075, "stress_GPa": [[1.0555, -0.0397, 0.0655], [-0.0397, 1.0064, 0.2619], [0.0655, 0.2619, -0.7828]], "total_site_moment_bohr_magnetons": 191.61, "start_made_by": "relaxation in the learned potential PET-OMat", "start_angstrom": {"symbols": ["Co", "Co", "Co", "Co", "Co", "Co", "Co", "Co", "Co", "Co", "Co", "Co", "Co", "Co", "Co", "Co", "Co", "Co", "Co", "Co", "Co", "Co", "Co", "Co", "Co", "Co", "Co", "Co", "Co", "Co", "Co", "Co", "Co", "Co", "Co", "Co", "Co", "Co", "Co", "Co", "Co", "Co", "Co", "Co", "Co", "Co", "Co", "Co", "Co", "Co", "Co", "Co", "Co", "Co", "Co", "Ta", "Co", "Co", "Co", "Co", "Co", "Co", "Co", "Co", "Co", "Co", "Co", "Co", "Co", "Co", "Co", "Co", "Co", "Co", "Co", "Co", "Co", "Co", "Co", "Co", "Co", "Co", "Co", "Co", "Co", "Co", "Co", "Co", "Co", "Co", "Co", "Co", "Co", "Co", "Co", "Co", "Co", "Co", "Co", "Co"], "cell": [[7.453895, -2.484632, 0.0], [2.484632, 7.453895, 0.0], [0.041411, -0.082821, 18.012229]], "positions": [[7.56557, 2.312089, 14.564825], [2.364238, 2.383772, 14.467587], [2.537329, 4.788687, 14.520932], [5.056824, 2.464022, 14.317683], [7.489829, -0.05103, 14.577148], [8.728276, 3.591491, 16.241653], [3.749696, 3.658397, 16.264206], [6.316655, 1.098184, 16.267417], [1.175966, 1.108383, 16.265181], [1.32007, 3.583087, 16.361403], [2.445568, 7.40448, 0.032226], [7.421787, -0.06214, 0.037561], [7.448232, 2.434137, 0.036715], [2.459669, 2.430291, 0.069707], [2.490784, 4.9362, 0.038456], [1.200901, 1.177093, 1.792428], [1.236921, 3.67644, 1.720001], [8.699108, 3.678574, 1.834517], [3.71395, 3.652628, 1.813968], [6.186899, 1.202282, 1.805312], [2.376914, 2.403581, 3.508008], [2.48167, 4.827856, 3.522408], [2.467865, 7.428274, 3.664036], [7.441619, 0.032268, 3.483841], [7.510333, 2.41782, 3.488093], [2.816945, 5.861543, 12.49097], [7.170863, -0.72409, 12.448867], [6.705111, 2.891117, 12.494918], [8.716746, 1.290289, 12.624953], [3.335123, 2.291821, 12.437834], [7.000891, 1.095131, 10.791678], [1.507815, 2.097497, 10.758226], [8.493626, 3.053182, 10.802033], [2.988272, 4.055497, 10.771341], [7.490057, -2.398467, 10.684887], [8.719522, 1.334762, 9.01481], [3.244547, 2.309308, 9.015666], [2.772653, 5.783509, 9.01496], [7.216149, -0.636281, 9.014287], [6.764621, 2.833048, 9.014567], [2.984572, 4.052951, 7.253547], [5.006977, 2.5651, 7.350979], [7.000072, 1.095275, 7.242403], [1.50695, 2.094299, 7.261992], [8.486117, 3.047095, 7.230333], [7.178282, -0.737493, 5.583309], [6.668247, 2.894791, 5.543787], [8.703722, 1.297258, 5.400627], [3.323338, 2.285405, 5.575337], [2.820178, 5.860429, 5.548374], [2.498962, -0.201564, 14.504019], [7.329076, 4.725329, 14.525768], [5.094405, -0.354931, 14.41691], [2.439797, 7.402117, 14.38804], [4.983814, 4.919894, 14.581871], [3.792689, 1.102833, 16.182118], [6.193525, -1.403834, 16.278533], [3.730894, 6.135523, 16.263267], [6.191267, 3.526643, 16.300178], [6.233249, 5.989555, 16.346441], [4.975533, 2.44672, 0.07723], [4.924302, 4.907845, 0.043712], [2.434392, -0.061349, 0.061649], [7.434037, 4.866028, 0.03811], [5.000247, -0.09045, 0.072254], [6.178298, 3.659693, 1.808235], [6.202682, 6.146735, 1.707793], [3.730289, 1.189174, 1.79717], [6.200748, -1.329195, 1.820116], [3.688248, 6.178345, 1.813447], [7.342982, 4.894971, 3.521489], [4.961763, -0.135957, 3.506275], [4.946824, 2.455717, 3.651909], [4.954238, 5.00635, 3.482232], [2.545742, -0.06063, 3.475173], [5.290159, 0.884569, 12.480149], [4.693858, 4.236828, 12.449647], [1.699643, 0.434499, 12.49061], [3.728625, -1.211844, 12.619787], [8.288621, 4.791102, 12.456202], [4.508633, 6.067411, 10.787899], [6.47679, 4.573562, 10.765276], [3.514371, 0.56113, 10.800115], [5.465825, -0.916085, 10.765048], [5.017621, 2.569564, 10.682044], [3.746831, -1.151717, 9.014957], [8.211728, 4.794183, 9.013593], [5.255553, 0.813583, 9.014972], [4.732715, 4.331712, 9.015251], [1.7916, 0.350049, 9.01535], [5.466481, -0.914819, 7.253121], [7.492026, -2.402315, 7.352779], [4.516486, 6.06564, 7.241527], [6.474126, 4.579311, 7.262439], [3.516956, 0.56497, 7.2305], [4.694063, 4.233239, 5.580559], [1.702238, 0.409079, 5.538899], [3.734297, -1.181326, 5.398096], [8.292147, 4.768731, 5.582209], [5.306713, 0.889308, 5.540063]]}, "relaxed_by_dft_angstrom": {"symbols": ["Co", "Co", "Co", "Co", "Co", "Co", "Co", "Co", "Co", "Co", "Co", "Co", "Co", "Co", "Co", "Co", "Co", "Co", "Co", "Co", "Co", "Co", "Co", "Co", "Co", "Co", "Co", "Co", "Co", "Co", "Co", "Co", "Co", "Co", "Co", "Co", "Co", "Co", "Co", "Co", "Co", "Co", "Co", "Co", "Co", "Co", "Co", "Co", "Co", "Co", "Co", "Co", "Co", "Co", "Co", "Ta", "Co", "Co", "Co", "Co", "Co", "Co", "Co", "Co", "Co", "Co", "Co", "Co", "Co", "Co", "Co", "Co", "Co", "Co", "Co", "Co", "Co", "Co", "Co", "Co", "Co", "Co", "Co", "Co", "Co", "Co", "Co", "Co", "Co", "Co", "Co", "Co", "Co", "Co", "Co", "Co", "Co", "Co", "Co", "Co"], "cell": [[7.453895, -2.484632, 0.0], [2.484632, 7.453895, 0.0], [0.041411, -0.082821, 18.012229]], "positions": [[7.557277, 2.312159, 14.569289], [2.366513, 2.380252, 14.459975], [2.530753, 4.799709, 14.522565], [5.037529, 2.467035, 14.310615], [7.48932, -0.056227, 14.586351], [8.731632, 3.59972, 16.236304], [3.761805, 3.673009, 16.259409], [6.317537, 1.113267, 16.27214], [1.17592, 1.115496, 16.276104], [1.326444, 3.591052, 16.363655], [2.450775, 7.41537, 0.033686], [7.425597, -0.053916, 0.041331], [7.446843, 2.442638, 0.038517], [2.464387, 2.441015, 0.074271], [2.493551, 4.944357, 0.040319], [1.201928, 1.191847, 1.797207], [1.236039, 3.687699, 1.720686], [8.704086, 3.689892, 1.838053], [3.719133, 3.664943, 1.815681], [6.190913, 1.214311, 1.802748], [2.381728, 2.418087, 3.510623], [2.487332, 4.848309, 3.517924], [2.477577, 7.444214, 3.670868], [7.441399, 0.045179, 3.490433], [7.516791, 2.42927, 3.488723], [2.8077, 5.848926, 12.480073], [7.17284, -0.721604, 12.454747], [6.705504, 2.886979, 12.496423], [8.719794, 1.279943, 12.613032], [3.331122, 2.288677, 12.427826], [6.998976, 1.085627, 10.788421], [1.503168, 2.08669, 10.751398], [8.488372, 3.045341, 10.801005], [2.982743, 4.04423, 10.760783], [7.486712, -2.405827, 10.680107], [8.71447, 1.321938, 9.011482], [3.24482, 2.298195, 9.013839], [2.765437, 5.774236, 9.012469], [7.215083, -0.646353, 9.010662], [6.762705, 2.820862, 9.012601], [2.981564, 4.039192, 7.25566], [5.001656, 2.554775, 7.350445], [6.99587, 1.082768, 7.241732], [1.504091, 2.082202, 7.262527], [8.481844, 3.035263, 7.229242], [7.179138, -0.742902, 5.582563], [6.667301, 2.877471, 5.549643], [8.704514, 1.283745, 5.401455], [3.318548, 2.276233, 5.579505], [2.80836, 5.84352, 5.55841], [2.511897, -0.185987, 14.507752], [7.340258, 4.734836, 14.524985], [5.08589, -0.319832, 14.420067], [2.462397, 7.393576, 14.389935], [4.993502, 4.932233, 14.573282], [3.789781, 1.114358, 16.176603], [6.196917, -1.394742, 16.279294], [3.734352, 6.142575, 16.268347], [6.199142, 3.536848, 16.302228], [6.236338, 5.998773, 16.359551], [4.977082, 2.461213, 0.080165], [4.930303, 4.913091, 0.046868], [2.435251, -0.05578, 0.066309], [7.443572, 4.879884, 0.042815], [4.995475, -0.074322, 0.07406], [6.179175, 3.671827, 1.809444], [6.20351, 6.156251, 1.706691], [3.732822, 1.202222, 1.806042], [6.206544, -1.312873, 1.820922], [3.697295, 6.188179, 1.816748], [7.350166, 4.90714, 3.517309], [4.965911, -0.119822, 3.50364], [4.960318, 2.470415, 3.660879], [4.959149, 5.014237, 3.487987], [2.546581, -0.051859, 3.480366], [5.283283, 0.866842, 12.460393], [4.690221, 4.235335, 12.449857], [1.697658, 0.426053, 12.486597], [3.72381, -1.227224, 12.611693], [8.287745, 4.795474, 12.452249], [4.503605, 6.055242, 10.786081], [6.47354, 4.565274, 10.761916], [3.509124, 0.549176, 10.796334], [5.467617, -0.9255, 10.75723], [5.011752, 2.562353, 10.677236], [3.743389, -1.166247, 9.01233], [8.212087, 4.784265, 9.011824], [5.249698, 0.80438, 9.013611], [4.731633, 4.32191, 9.011624], [1.788249, 0.33652, 9.012036], [5.463658, -0.929163, 7.253472], [7.485597, -2.413184, 7.350966], [4.512862, 6.053563, 7.241086], [6.470825, 4.56495, 7.261525], [3.513165, 0.551293, 7.230178], [4.68918, 4.226966, 5.579934], [1.702477, 0.394746, 5.545746], [3.734601, -1.200436, 5.397177], [8.285744, 4.761023, 5.583851], [5.293891, 0.870903, 5.550266]]}}], "run_times": ["r²SCAN equation of state in the DFT code (1 atoms): 20 s on 16 vCPUs (Intel Xeon).", "vibrations with the learned potential PET-OMat (108 atoms): 93 s on 16 vCPUs (AMD EPYC).", "search for sites, and vibrations, with the learned potential PET-OMat, 4 runs (88 to 108 atoms): 66 to 204 s each on 16 vCPUs (AMD EPYC, Intel Xeon).", "r²SCAN relaxation, 2 runs (108 atoms): 507 to 1,251 s each on 16 vCPUs (AMD EPYC, Intel Xeon).", "search for the boundary's structure with the learned potential PET-OMat, 3 runs (88 to 100 atoms): 51 to 63 s each on 16 vCPUs (AMD EPYC).", "r²SCAN relaxation, 9 runs (88 to 100 atoms): 666 to 2,151 s each on 60 vCPUs (AMD EPYC, Intel Xeon)."]}